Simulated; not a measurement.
{"material": "Pt in Cu at 500 K", "family": "solutes at the grain boundaries of a chip's metals", "design": {"metal": "Cu", "solute": "Pt", "kelvin": 500}, "subject": "A solute's segregation to high-angle grain boundaries of a metal", "method": "The DFT code: r²SCAN with PAW at 420 eV and Gaussian smearing of 0.2 eV, extrapolated to none, with spin where the host is Ni, and a starting spin on solutes that may keep one. One solute lies in a cube of 108 atoms, or at one of three high-angle boundaries in a periodic bicrystal of 88 to 100. The learned potential PET-OMat (or PET-MAD, for O and F in Ni) picks up to four sites at each, and DFT relaxes them. The boundaries' widths, the harmonic vibrations and the thermal expansion come from such a potential. White and Coghlan's isotherm combines the sites. Each energy is corrected, from DFT's stress, for the strain that the cell would release if the grain could swell or the boundary widen. The boundary's stiffness is the potential's.", "check_against_measurements": {"summary": "Fourteen pairs, eleven in Cu or Ni and one each in Al, Pt and Nb, were compared with tracer diffusion, Auger spectra, microanalysis and boundary energies (among them Divinski and co-workers' on Ag, Bi, Ge and Ni in Cu), whose methods can differ by 0.3 eV, and by 0.9 for Fe in Cu. The change between two solutes, which was tested only in Cu and Ni, was 0.28 eV off, against 0.46 for predicting no change (in Cu alone, 0.27 against 0.34), with 17 of 18 large changes in the right direction, and our values were on average 0.2 eV too strong, and up to 0.5, or 0.7 for Co in Nb, a metal that isn't offered because one of our boundaries in it is unsound. The measured values were about 0.6 of ours, so the error grows with the strength, and none stronger than −1.1 eV was checked outside Fe. In Fe, which isn't offered, ten pairs did worse than predicting no change (0.55 against 0.35). Six more pairs, whose measurements are probably only bounds, came out 0.2 to 0.7 eV stronger than those, and nothing checks a solute in Ag, the deepest site or the added volume. The clean boundaries' energies, which the reports print, failed a check against hot metals (0.92 J/m² in Cu, against 0.63).", "properties": {"free energy of segregation to the boundaries": {"bar": "missed, with an error in a change of 0.28 eV on the fourteen pairs that we picked after seeing the measurements and before calculating, which is just at the bar and beats the 0.46 of predicting no change, and of 0.47 eV, with 12 of 18 large changes in the right direction, under the rules as first written, where predicting no change gives 0.39", "least_change_taken_as_resolved": "0.55 eV"}}, "failed": {"a clean boundary's energy": "an error in a change of 0.60 in the logarithm, against a bar of 0.30 and 0.50 for predicting no change"}}, "limits": "Three ordered boundaries stand for a polycrystal's. The sites fill independently, so solutes neither attract nor repel one another, beyond their own images 7 to 10 Å away. Whether the solute would dissolve or precipitate isn't tested. A site is set aside if the boundary rebuilds around it and stays so without the solute. In the small cell one grain can slide about 1 Å towards a solute. Such sites are kept, and their number is rough. A solute with no preference comes out near −0.05 eV, since the sites that are counted can make several monolayers. A solute with spin starts from one state in each cell, and no lower one is sought. In test cells of non-magnetic metals, of which only Cu's had a grain boundary, other starts lowered none by more than 0.13 eV, except Co in Au (0.7 eV).", "values": [{"property": "volume that one dissolved atom adds", "value": 4.856, "unit": "Å³"}, {"property": "free energy of segregation to the boundaries", "value": -0.177, "unit": "eV"}, {"property": "segregation energy at the deepest site that was calculated", "value": -0.396, "unit": "eV"}], "free_energy_of_segregation_eV_by_kelvin": {"400": -0.185, "500": -0.177, "600": -0.171, "700": -0.167, "800": -0.165, "900": -0.164}, "report": "Cu is fcc here, with a = 3.577 Å and a bulk modulus of 163 GPa.\nIn the grain, Pt (in place of one Cu, 12 neighbours at 2.57 Å and the next at 3.59) changes the volume by +4.86 Å³, or +42% of one Cu atom's. The learned potential PET-OMat relaxed that cell, and r²SCAN's forces on it were too small to ask for a further step.\nThe energy to move one Pt from the grain to each site, without vibrations, so that a negative one attracts it. The learned potential PET-OMat picked and first relaxed these sites, and r²SCAN in the DFT code relaxed them further wherever its forces asked for that. A site's number names a place in that clean boundary, and is the same for every solute in this metal. Its count can take in other sites that are nearly alike.\n  Σ5(210) tilt, clean 1.04 J/m² at 0 K:\n    -0.40 eV, counted as 7.0 sites/nm² (in place of one Cu, 0.0 Å from site 3, 12 neighbours at 2.64–2.69 Å and the next at 3.57)\n    -0.13 eV, counted as 14.0 sites/nm² (in place of one Cu, 0.1 Å from site 2, 11 neighbours at 2.51–2.68 Å and the next at 3.26)\n    -0.05 eV, counted as 28.0 sites/nm² (in place of one Cu, 0.0 Å from site 5, with like sites only 2.50 Å apart, 12 neighbours at 2.49–2.64 Å and the next at 3.52)\n  Σ9(221) tilt, clean 0.86 J/m² at 0 K:\n    -0.14 eV, counted as 10.4 sites/nm² (in place of one Cu, 0.1 Å from site 5, with like sites only 2.53 Å apart, 12 neighbours at 2.54–2.96 Å and the next at 3.42)\n    -0.00 eV, counted as 10.4 sites/nm² (in place of one Cu, 0.0 Å from site 11, with like sites only 2.51 Å apart, 12 neighbours at 2.56–2.61 Å and the next at 3.55)\n    +0.04 eV, counted as 10.4 sites/nm² (in place of one Cu, 0.0 Å from site 7, with like sites only 2.47 Å apart, 11 neighbours at 2.52–2.63 Å and the next at 3.48)\n  Σ5(100) twist, clean 0.87 J/m² at 0 K:\n    -0.35 eV, counted as 6.3 sites/nm² (in place of one Cu, with the grains slid, 12 neighbours at 2.63–2.66 Å and the next at 3.53)\n    -0.05 eV, counted as 25.0 sites/nm² (in place of one Cu, 0.0 Å from site 3, with like sites only 2.49 Å apart, 12 neighbours at 2.53–2.65 Å and the next at 3.51)\n    +0.02 eV, counted as 6.3 sites/nm² (in place of one Cu, 0.0 Å from site 4, 12 neighbours at 2.56–2.59 Å and the next at 3.49)\nTo the three boundaries together, at 500 K and a quarter of a monolayer, the free energy of segregation is -0.18 eV. It would be -0.22 without the vibrations and thermal expansion, which are the learned potential's, on the structures that it relaxed.", "cells": [{"cell": "clean grain", "dft_version": "0.2.0", "k_mesh": [6, 6, 6], "energy_eV": -716173.368090774, "stress_GPa": [[-0.0239, 0.0, -0.0], [0.0, -0.0239, -0.0], [-0.0, -0.0, -0.0239]], "total_site_moment_bohr_magnetons": 0.0, "start_made_by": "the ideal lattice", "start_angstrom": {"symbols": ["Cu", "Cu", "Cu", "Cu", "Cu", "Cu", "Cu", "Cu", "Cu", "Cu", "Cu", "Cu", "Cu", "Cu", "Cu", "Cu", "Cu", "Cu", "Cu", "Cu", "Cu", "Cu", "Cu", "Cu", "Cu", "Cu", "Cu", "Cu", "Cu", "Cu", "Cu", "Cu", "Cu", "Cu", "Cu", "Cu", "Cu", "Cu", "Cu", "Cu", "Cu", "Cu", "Cu", "Cu", "Cu", "Cu", "Cu", "Cu", "Cu", "Cu", "Cu", "Cu", "Cu", "Cu", "Cu", "Cu", "Cu", "Cu", "Cu", "Cu", "Cu", "Cu", "Cu", "Cu", "Cu", "Cu", "Cu", "Cu", "Cu", "Cu", "Cu", "Cu", "Cu", "Cu", "Cu", "Cu", "Cu", "Cu", "Cu", "Cu", "Cu", "Cu", "Cu", "Cu", "Cu", "Cu", "Cu", "Cu", "Cu", "Cu", "Cu", "Cu", "Cu", "Cu", "Cu", "Cu", "Cu", "Cu", "Cu", "Cu", "Cu", "Cu", "Cu", "Cu", "Cu", "Cu", "Cu", "Cu"], "cell": [[10.7304, 0.0, 0.0], [0.0, 10.7304, 0.0], [0.0, 0.0, 10.7304]], "positions": [[0.0, 0.0, 0.0], [0.0, 1.7884, 1.7884], [1.7884, 0.0, 1.7884], [1.7884, 1.7884, 0.0], [0.0, 0.0, 3.5768], [0.0, 1.7884, 5.3652], [1.7884, 0.0, 5.3652], [1.7884, 1.7884, 3.5768], [0.0, 0.0, 7.1536], [0.0, 1.7884, 8.942], [1.7884, 0.0, 8.942], [1.7884, 1.7884, 7.1536], [0.0, 3.5768, 0.0], [0.0, 5.3652, 1.7884], [1.7884, 3.5768, 1.7884], [1.7884, 5.3652, 0.0], [0.0, 3.5768, 3.5768], [0.0, 5.3652, 5.3652], [1.7884, 3.5768, 5.3652], [1.7884, 5.3652, 3.5768], [0.0, 3.5768, 7.1536], [0.0, 5.3652, 8.942], [1.7884, 3.5768, 8.942], [1.7884, 5.3652, 7.1536], [0.0, 7.1536, 0.0], [0.0, 8.942, 1.7884], [1.7884, 7.1536, 1.7884], [1.7884, 8.942, 0.0], [0.0, 7.1536, 3.5768], [0.0, 8.942, 5.3652], [1.7884, 7.1536, 5.3652], [1.7884, 8.942, 3.5768], [0.0, 7.1536, 7.1536], [0.0, 8.942, 8.942], [1.7884, 7.1536, 8.942], [1.7884, 8.942, 7.1536], [3.5768, 0.0, 0.0], [3.5768, 1.7884, 1.7884], [5.3652, 0.0, 1.7884], [5.3652, 1.7884, 0.0], [3.5768, 0.0, 3.5768], [3.5768, 1.7884, 5.3652], [5.3652, 0.0, 5.3652], [5.3652, 1.7884, 3.5768], [3.5768, 0.0, 7.1536], [3.5768, 1.7884, 8.942], [5.3652, 0.0, 8.942], [5.3652, 1.7884, 7.1536], [3.5768, 3.5768, 0.0], [3.5768, 5.3652, 1.7884], [5.3652, 3.5768, 1.7884], [5.3652, 5.3652, 0.0], [3.5768, 3.5768, 3.5768], [3.5768, 5.3652, 5.3652], [5.3652, 3.5768, 5.3652], [5.3652, 5.3652, 3.5768], [3.5768, 3.5768, 7.1536], [3.5768, 5.3652, 8.942], [5.3652, 3.5768, 8.942], [5.3652, 5.3652, 7.1536], [3.5768, 7.1536, 0.0], [3.5768, 8.942, 1.7884], [5.3652, 7.1536, 1.7884], [5.3652, 8.942, 0.0], [3.5768, 7.1536, 3.5768], [3.5768, 8.942, 5.3652], [5.3652, 7.1536, 5.3652], [5.3652, 8.942, 3.5768], [3.5768, 7.1536, 7.1536], [3.5768, 8.942, 8.942], [5.3652, 7.1536, 8.942], [5.3652, 8.942, 7.1536], [7.1536, 0.0, 0.0], [7.1536, 1.7884, 1.7884], [8.942, 0.0, 1.7884], [8.942, 1.7884, 0.0], [7.1536, 0.0, 3.5768], [7.1536, 1.7884, 5.3652], [8.942, 0.0, 5.3652], [8.942, 1.7884, 3.5768], [7.1536, 0.0, 7.1536], [7.1536, 1.7884, 8.942], [8.942, 0.0, 8.942], [8.942, 1.7884, 7.1536], [7.1536, 3.5768, 0.0], [7.1536, 5.3652, 1.7884], [8.942, 3.5768, 1.7884], [8.942, 5.3652, 0.0], [7.1536, 3.5768, 3.5768], [7.1536, 5.3652, 5.3652], [8.942, 3.5768, 5.3652], [8.942, 5.3652, 3.5768], [7.1536, 3.5768, 7.1536], [7.1536, 5.3652, 8.942], [8.942, 3.5768, 8.942], [8.942, 5.3652, 7.1536], [7.1536, 7.1536, 0.0], [7.1536, 8.942, 1.7884], [8.942, 7.1536, 1.7884], [8.942, 8.942, 0.0], [7.1536, 7.1536, 3.5768], [7.1536, 8.942, 5.3652], [8.942, 7.1536, 5.3652], [8.942, 8.942, 3.5768], [7.1536, 7.1536, 7.1536], [7.1536, 8.942, 8.942], [8.942, 7.1536, 8.942], [8.942, 8.942, 7.1536]]}, "relaxed_by_dft_angstrom": {"symbols": ["Cu", "Cu", "Cu", "Cu", "Cu", "Cu", "Cu", "Cu", "Cu", "Cu", "Cu", "Cu", "Cu", "Cu", "Cu", "Cu", "Cu", "Cu", "Cu", "Cu", "Cu", "Cu", "Cu", "Cu", "Cu", "Cu", "Cu", "Cu", "Cu", "Cu", "Cu", "Cu", "Cu", "Cu", "Cu", "Cu", "Cu", "Cu", "Cu", "Cu", "Cu", "Cu", "Cu", "Cu", "Cu", "Cu", "Cu", "Cu", "Cu", "Cu", "Cu", "Cu", "Cu", "Cu", "Cu", "Cu", "Cu", "Cu", "Cu", "Cu", "Cu", "Cu", "Cu", "Cu", "Cu", "Cu", "Cu", "Cu", "Cu", "Cu", "Cu", "Cu", "Cu", "Cu", "Cu", "Cu", "Cu", "Cu", "Cu", "Cu", "Cu", "Cu", "Cu", "Cu", "Cu", "Cu", "Cu", "Cu", "Cu", "Cu", "Cu", "Cu", "Cu", "Cu", "Cu", "Cu", "Cu", "Cu", "Cu", "Cu", "Cu", "Cu", "Cu", "Cu", "Cu", "Cu", "Cu", "Cu"], "cell": [[10.7304, 0.0, 0.0], [0.0, 10.7304, 0.0], [0.0, 0.0, 10.7304]], "positions": [[-0.0, -0.0, -0.0], [-0.0, 1.7884, 1.7884], [1.7884, -0.0, 1.7884], [1.7884, 1.7884, -0.0], [-0.0, -0.0, 3.5768], [-0.0, 1.7884, 5.3652], [1.7884, -0.0, 5.3652], [1.7884, 1.7884, 3.5768], [-0.0, -0.0, 7.1536], [-0.0, 1.7884, 8.942], [1.7884, -0.0, 8.942], [1.7884, 1.7884, 7.1536], [-0.0, 3.5768, -0.0], [-0.0, 5.3652, 1.7884], [1.7884, 3.5768, 1.7884], [1.7884, 5.3652, -0.0], [-0.0, 3.5768, 3.5768], [-0.0, 5.3652, 5.3652], [1.7884, 3.5768, 5.3652], [1.7884, 5.3652, 3.5768], [-0.0, 3.5768, 7.1536], [-0.0, 5.3652, 8.942], [1.7884, 3.5768, 8.942], [1.7884, 5.3652, 7.1536], [-0.0, 7.1536, -0.0], [-0.0, 8.942, 1.7884], [1.7884, 7.1536, 1.7884], [1.7884, 8.942, -0.0], [-0.0, 7.1536, 3.5768], [-0.0, 8.942, 5.3652], [1.7884, 7.1536, 5.3652], [1.7884, 8.942, 3.5768], [-0.0, 7.1536, 7.1536], [-0.0, 8.942, 8.942], [1.7884, 7.1536, 8.942], [1.7884, 8.942, 7.1536], [3.5768, -0.0, -0.0], [3.5768, 1.7884, 1.7884], [5.3652, -0.0, 1.7884], [5.3652, 1.7884, -0.0], [3.5768, -0.0, 3.5768], [3.5768, 1.7884, 5.3652], [5.3652, -0.0, 5.3652], [5.3652, 1.7884, 3.5768], [3.5768, -0.0, 7.1536], [3.5768, 1.7884, 8.942], [5.3652, -0.0, 8.942], [5.3652, 1.7884, 7.1536], [3.5768, 3.5768, -0.0], [3.5768, 5.3652, 1.7884], [5.3652, 3.5768, 1.7884], [5.3652, 5.3652, -0.0], [3.5768, 3.5768, 3.5768], [3.5768, 5.3652, 5.3652], [5.3652, 3.5768, 5.3652], [5.3652, 5.3652, 3.5768], [3.5768, 3.5768, 7.1536], [3.5768, 5.3652, 8.942], [5.3652, 3.5768, 8.942], [5.3652, 5.3652, 7.1536], [3.5768, 7.1536, -0.0], [3.5768, 8.942, 1.7884], [5.3652, 7.1536, 1.7884], [5.3652, 8.942, -0.0], [3.5768, 7.1536, 3.5768], [3.5768, 8.942, 5.3652], [5.3652, 7.1536, 5.3652], [5.3652, 8.942, 3.5768], [3.5768, 7.1536, 7.1536], [3.5768, 8.942, 8.942], [5.3652, 7.1536, 8.942], [5.3652, 8.942, 7.1536], [7.1536, -0.0, -0.0], [7.1536, 1.7884, 1.7884], [8.942, -0.0, 1.7884], [8.942, 1.7884, -0.0], [7.1536, -0.0, 3.5768], [7.1536, 1.7884, 5.3652], [8.942, -0.0, 5.3652], [8.942, 1.7884, 3.5768], [7.1536, -0.0, 7.1536], [7.1536, 1.7884, 8.942], [8.942, -0.0, 8.942], [8.942, 1.7884, 7.1536], [7.1536, 3.5768, -0.0], [7.1536, 5.3652, 1.7884], [8.942, 3.5768, 1.7884], [8.942, 5.3652, -0.0], [7.1536, 3.5768, 3.5768], [7.1536, 5.3652, 5.3652], [8.942, 3.5768, 5.3652], [8.942, 5.3652, 3.5768], [7.1536, 3.5768, 7.1536], [7.1536, 5.3652, 8.942], [8.942, 3.5768, 8.942], [8.942, 5.3652, 7.1536], [7.1536, 7.1536, -0.0], [7.1536, 8.942, 1.7884], [8.942, 7.1536, 1.7884], [8.942, 8.942, -0.0], [7.1536, 7.1536, 3.5768], [7.1536, 8.942, 5.3652], [8.942, 7.1536, 5.3652], [8.942, 8.942, 3.5768], [7.1536, 7.1536, 7.1536], [7.1536, 8.942, 8.942], [8.942, 7.1536, 8.942], [8.942, 8.942, 7.1536]]}}, {"cell": "grain with one Pt", "site": "in place of one Cu, 12 neighbours at 2.57 Å and the next at 3.59", "energy_from_the_grain_eV": 0.0, "k_mesh": [6, 6, 6], "energy_eV": -722079.5093745104, "stress_GPa": [[-0.6653, 0.0, -0.0], [0.0, -0.6653, -0.0], [-0.0, -0.0, -0.6653]], "total_site_moment_bohr_magnetons": 0.0, "start_made_by": "relaxation in the learned potential PET-OMat", "start_angstrom": {"symbols": ["Pt", "Cu", "Cu", "Cu", "Cu", "Cu", "Cu", "Cu", "Cu", "Cu", "Cu", "Cu", "Cu", "Cu", "Cu", "Cu", "Cu", "Cu", "Cu", "Cu", "Cu", "Cu", "Cu", "Cu", "Cu", "Cu", "Cu", "Cu", "Cu", "Cu", "Cu", "Cu", "Cu", "Cu", "Cu", "Cu", "Cu", "Cu", "Cu", "Cu", "Cu", "Cu", "Cu", "Cu", "Cu", "Cu", "Cu", "Cu", "Cu", "Cu", "Cu", "Cu", "Cu", "Cu", "Cu", "Cu", "Cu", "Cu", "Cu", "Cu", "Cu", "Cu", "Cu", "Cu", "Cu", "Cu", "Cu", "Cu", "Cu", "Cu", "Cu", "Cu", "Cu", "Cu", "Cu", "Cu", "Cu", "Cu", "Cu", "Cu", "Cu", "Cu", "Cu", "Cu", "Cu", "Cu", "Cu", "Cu", "Cu", "Cu", "Cu", "Cu", "Cu", "Cu", "Cu", "Cu", "Cu", "Cu", "Cu", "Cu", "Cu", "Cu", "Cu", "Cu", "Cu", "Cu", "Cu", "Cu"], "cell": [[10.7304, 0.0, 0.0], [0.0, 10.7304, 0.0], [0.0, 0.0, 10.7304]], "positions": [[0.001142, 0.002503, 0.005775], [0.001142, 1.822088, 1.82536], [1.820727, 0.002503, 1.82536], [1.820727, 1.822088, 0.005775], [0.001142, 0.002503, 3.591946], [0.001142, 1.794355, 5.370975], [1.792994, 0.002503, 5.370975], [1.795039, 1.796401, 3.592075], [0.001142, 0.002503, 7.150004], [0.001142, 1.822088, 8.91659], [1.820727, 0.002503, 8.91659], [1.795039, 1.796401, 7.149875], [0.001142, 3.588675, 0.005775], [0.001142, 5.367703, 1.797627], [1.795039, 3.588803, 1.799673], [1.792994, 5.367703, 0.005775], [0.001142, 3.585531, 3.588803], [0.001142, 5.367703, 5.370975], [1.79241, 3.583214, 5.370975], [1.79241, 5.367703, 3.586486], [0.001142, 3.585531, 7.153148], [0.001142, 5.367703, 8.944323], [1.795039, 3.588803, 8.942278], [1.79241, 5.367703, 7.155464], [0.001142, 7.146732, 0.005775], [0.001142, 8.913318, 1.82536], [1.795039, 7.146604, 1.799673], [1.820727, 8.913318, 0.005775], [0.001142, 7.149876, 3.588803], [0.001142, 8.941051, 5.370975], [1.79241, 7.152192, 5.370975], [1.795039, 8.939006, 3.592075], [0.001142, 7.149876, 7.153148], [0.001142, 8.913318, 8.91659], [1.795039, 7.146604, 8.942278], [1.795039, 8.939006, 7.149875], [3.587313, 0.002503, 0.005775], [3.587441, 1.796401, 1.799673], [5.366342, 0.002503, 1.797627], [5.366342, 1.794355, 0.005775], [3.584169, 0.002503, 3.588803], [3.581853, 1.793772, 5.370975], [5.366342, 0.002503, 5.370975], [5.366342, 1.793772, 3.586486], [3.584169, 0.002503, 7.153148], [3.587441, 1.796401, 8.942278], [5.366342, 0.002503, 8.944323], [5.366342, 1.793772, 7.155464], [3.584169, 3.585531, 0.005775], [3.581853, 5.367703, 1.797044], [5.366342, 3.583214, 1.797044], [5.366342, 5.367703, 0.005775], [3.580898, 3.582259, 3.585531], [3.580261, 5.367703, 5.370975], [5.366342, 3.581623, 5.370975], [5.366342, 5.367703, 3.584895], [3.580898, 3.582259, 7.156419], [3.581853, 5.367703, 8.944906], [5.366342, 3.583214, 8.944906], [5.366342, 5.367703, 7.157056], [3.584169, 7.149876, 0.005775], [3.587441, 8.939006, 1.799673], [5.366342, 7.152192, 1.797044], [5.366342, 8.941051, 0.005775], [3.580898, 7.153147, 3.585531], [3.581853, 8.941634, 5.370975], [5.366342, 7.153784, 5.370975], [5.366342, 8.941634, 3.586486], [3.580898, 7.153147, 7.156419], [3.587441, 8.939006, 8.942278], [5.366342, 7.152192, 8.944906], [5.366342, 8.941634, 7.155464], [7.14537, 0.002503, 0.005775], [7.145242, 1.796401, 1.799673], [8.911957, 0.002503, 1.82536], [8.911957, 1.822088, 0.005775], [7.148514, 0.002503, 3.588803], [7.150831, 1.793772, 5.370975], [8.93969, 0.002503, 5.370975], [8.937644, 1.796401, 3.592075], [7.148514, 0.002503, 7.153148], [7.145242, 1.796401, 8.942278], [8.911957, 0.002503, 8.91659], [8.937644, 1.796401, 7.149875], [7.148514, 3.585531, 0.005775], [7.150831, 5.367703, 1.797044], [8.937644, 3.588803, 1.799673], [8.93969, 5.367703, 0.005775], [7.151786, 3.582259, 3.585531], [7.152422, 5.367703, 5.370975], [8.940273, 3.583214, 5.370975], [8.940273, 5.367703, 3.586486], [7.151786, 3.582259, 7.156419], [7.150831, 5.367703, 8.944906], [8.937644, 3.588803, 8.942278], [8.940273, 5.367703, 7.155464], [7.148514, 7.149876, 0.005775], [7.145242, 8.939006, 1.799673], [8.937644, 7.146604, 1.799673], [8.911957, 8.913318, 0.005775], [7.151786, 7.153147, 3.585531], [7.150831, 8.941634, 5.370975], [8.940273, 7.152192, 5.370975], [8.937644, 8.939006, 3.592075], [7.151786, 7.153147, 7.156419], [7.145242, 8.939006, 8.942278], [8.937644, 7.146604, 8.942278], [8.937644, 8.939006, 7.149875]]}, "relaxed_by_dft_angstrom": {"symbols": ["Pt", "Cu", "Cu", "Cu", "Cu", "Cu", "Cu", "Cu", "Cu", "Cu", "Cu", "Cu", "Cu", "Cu", "Cu", "Cu", "Cu", "Cu", "Cu", "Cu", "Cu", "Cu", "Cu", "Cu", "Cu", "Cu", "Cu", "Cu", "Cu", "Cu", "Cu", "Cu", "Cu", "Cu", "Cu", "Cu", "Cu", "Cu", "Cu", "Cu", "Cu", "Cu", "Cu", "Cu", "Cu", "Cu", "Cu", "Cu", "Cu", "Cu", "Cu", "Cu", "Cu", "Cu", "Cu", "Cu", "Cu", "Cu", "Cu", "Cu", "Cu", "Cu", "Cu", "Cu", "Cu", "Cu", "Cu", "Cu", "Cu", "Cu", "Cu", "Cu", "Cu", "Cu", "Cu", "Cu", "Cu", "Cu", "Cu", "Cu", "Cu", "Cu", "Cu", "Cu", "Cu", "Cu", "Cu", "Cu", "Cu", "Cu", "Cu", "Cu", "Cu", "Cu", "Cu", "Cu", "Cu", "Cu", "Cu", "Cu", "Cu", "Cu", "Cu", "Cu", "Cu", "Cu", "Cu", "Cu"], "cell": [[10.7304, 0.0, 0.0], [0.0, 10.7304, 0.0], [0.0, 0.0, 10.7304]], "positions": [[0.001142, 0.002503, 0.005775], [0.001142, 1.822088, 1.82536], [1.820727, 0.002503, 1.82536], [1.820727, 1.822088, 0.005775], [0.001142, 0.002503, 3.591946], [0.001142, 1.794355, 5.370975], [1.792994, 0.002503, 5.370975], [1.795039, 1.796401, 3.592075], [0.001142, 0.002503, 7.150004], [0.001142, 1.822088, 8.91659], [1.820727, 0.002503, 8.91659], [1.795039, 1.796401, 7.149875], [0.001142, 3.588674, 0.005775], [0.001142, 5.367703, 1.797627], [1.795039, 3.588803, 1.799673], [1.792994, 5.367703, 0.005775], [0.001142, 3.585531, 3.588803], [0.001142, 5.367703, 5.370975], [1.792411, 3.583214, 5.370975], [1.792411, 5.367703, 3.586486], [0.001142, 3.585531, 7.153148], [0.001142, 5.367703, 8.944323], [1.795039, 3.588803, 8.942278], [1.792411, 5.367703, 7.155464], [0.001142, 7.146732, 0.005775], [0.001142, 8.913318, 1.82536], [1.795039, 7.146604, 1.799673], [1.820727, 8.913318, 0.005775], [0.001142, 7.149876, 3.588803], [0.001142, 8.941051, 5.370975], [1.792411, 7.152192, 5.370975], [1.795039, 8.939006, 3.592075], [0.001142, 7.149876, 7.153148], [0.001142, 8.913318, 8.91659], [1.795039, 7.146604, 8.942278], [1.795039, 8.939006, 7.149875], [3.587313, 0.002503, 0.005775], [3.587441, 1.796401, 1.799673], [5.366342, 0.002503, 1.797627], [5.366342, 1.794355, 0.005775], [3.584169, 0.002503, 3.588803], [3.581853, 1.793772, 5.370975], [5.366342, 0.002503, 5.370975], [5.366342, 1.793772, 3.586486], [3.584169, 0.002503, 7.153148], [3.587441, 1.796401, 8.942278], [5.366342, 0.002503, 8.944323], [5.366342, 1.793772, 7.155464], [3.584169, 3.585531, 0.005775], [3.581853, 5.367703, 1.797044], [5.366342, 3.583214, 1.797044], [5.366342, 5.367703, 0.005775], [3.580898, 3.582259, 3.585531], [3.580261, 5.367703, 5.370975], [5.366342, 3.581623, 5.370975], [5.366342, 5.367703, 3.584895], [3.580898, 3.582259, 7.156419], [3.581853, 5.367703, 8.944906], [5.366342, 3.583214, 8.944906], [5.366342, 5.367703, 7.157056], [3.584169, 7.149876, 0.005775], [3.587441, 8.939006, 1.799673], [5.366342, 7.152192, 1.797044], [5.366342, 8.941051, 0.005775], [3.580898, 7.153147, 3.585531], [3.581853, 8.941634, 5.370975], [5.366342, 7.153784, 5.370975], [5.366342, 8.941634, 3.586486], [3.580898, 7.153147, 7.156419], [3.587441, 8.939006, 8.942278], [5.366342, 7.152192, 8.944906], [5.366342, 8.941634, 7.155464], [7.14537, 0.002503, 0.005775], [7.145242, 1.796401, 1.799673], [8.911957, 0.002503, 1.82536], [8.911957, 1.822088, 0.005775], [7.148514, 0.002503, 3.588803], [7.150831, 1.793772, 5.370975], [8.93969, 0.002503, 5.370975], [8.937644, 1.796401, 3.592075], [7.148514, 0.002503, 7.153148], [7.145242, 1.796401, 8.942278], [8.911957, 0.002503, 8.91659], [8.937644, 1.796401, 7.149875], [7.148514, 3.585531, 0.005775], [7.150831, 5.367703, 1.797044], [8.937644, 3.588803, 1.799673], [8.93969, 5.367703, 0.005775], [7.151786, 3.582259, 3.585531], [7.152422, 5.367703, 5.370975], [8.940273, 3.583214, 5.370975], [8.940273, 5.367703, 3.586486], [7.151786, 3.582259, 7.156419], [7.150831, 5.367703, 8.944906], [8.937644, 3.588803, 8.942278], [8.940273, 5.367703, 7.155464], [7.148514, 7.149876, 0.005775], [7.145242, 8.939006, 1.799673], [8.937644, 7.146604, 1.799673], [8.911957, 8.913318, 0.005775], [7.151786, 7.153147, 3.585531], [7.150831, 8.941634, 5.370975], [8.940273, 7.152192, 5.370975], [8.937644, 8.939006, 3.592075], [7.151786, 7.153147, 7.156419], [7.145242, 8.939006, 8.942278], [8.937644, 7.146604, 8.942278], [8.937644, 8.939006, 7.149875]]}}, {"cell": "clean Σ5(210) tilt boundary", "dft_version": "0.2.0", "k_mesh": [5, 4, 2], "energy_eV": -583541.2245810655, "stress_GPa": [[1.6863, 0.0022, -0.0422], [0.0022, 2.2322, -0.0148], [-0.0422, -0.0148, 0.4077]], "total_site_moment_bohr_magnetons": 0.0, "start_made_by": "relaxation in the learned potential PET-OMat", "start_angstrom": {"symbols": ["Cu", "Cu", "Cu", "Cu", "Cu", "Cu", "Cu", "Cu", "Cu", "Cu", "Cu", "Cu", "Cu", "Cu", "Cu", "Cu", "Cu", "Cu", "Cu", "Cu", "Cu", "Cu", "Cu", "Cu", "Cu", "Cu", "Cu", "Cu", "Cu", "Cu", "Cu", "Cu", "Cu", "Cu", "Cu", "Cu", "Cu", "Cu", "Cu", "Cu", "Cu", "Cu", "Cu", "Cu", "Cu", "Cu", "Cu", "Cu", "Cu", "Cu", "Cu", "Cu", "Cu", "Cu", "Cu", "Cu", "Cu", "Cu", "Cu", "Cu", "Cu", "Cu", "Cu", "Cu", "Cu", "Cu", "Cu", "Cu", "Cu", "Cu", "Cu", "Cu", "Cu", "Cu", "Cu", "Cu", "Cu", "Cu", "Cu", "Cu", "Cu", "Cu", "Cu", "Cu", "Cu", "Cu", "Cu", "Cu"], "cell": [[7.1536, 0.0, 0.0], [0.0, 7.997968, -0.0], [1.758593, 0.866447, 18.300013]], "positions": [[3.562939, 0.94351, 14.136372], [5.345896, 2.512504, 15.267033], [3.558247, 4.099285, 15.811182], [3.557075, 1.659672, 16.693875], [5.344671, 3.305756, 17.542357], [7.162472, 0.019972, 0.011272], [1.796867, 1.599619, 0.7802], [3.584463, 3.245703, 1.628682], [3.583291, 0.806091, 2.511375], [1.795642, 2.392871, 3.055524], [1.790199, 7.960849, 4.186185], [5.35631, 2.478692, 12.999108], [3.5673, 4.066663, 12.468196], [3.568505, 1.630725, 11.571535], [5.35801, 3.269943, 10.727348], [1.781552, 0.850951, 9.980081], [3.570769, 2.452688, 9.161279], [5.359986, 4.054424, 8.342476], [1.783528, 1.635432, 7.595209], [3.573033, 3.27465, 6.751022], [3.574239, 0.838712, 5.854361], [1.785228, 2.426683, 5.32345], [5.351339, 4.942494, 14.136372], [7.134296, 6.511488, 15.267033], [5.346647, 8.098268, 15.811182], [5.345475, 5.658656, 16.693875], [7.133071, 7.30474, 17.542357], [1.797272, 4.018956, 0.011272], [3.585267, 5.598603, 0.7802], [5.372863, 7.244687, 1.628682], [5.371691, 4.805074, 2.511375], [3.584042, 6.391855, 3.055524], [3.578599, 3.961865, 4.186185], [7.14471, 6.477676, 12.999108], [5.3557, 8.065647, 12.468196], [5.356905, 5.629709, 11.571535], [7.14641, 7.268927, 10.727348], [3.569952, 4.849935, 9.980081], [5.359169, 6.451671, 9.161279], [7.148386, 8.053408, 8.342476], [3.571928, 5.634416, 7.595209], [5.361433, 7.273634, 6.751022], [5.362639, 4.837696, 5.854361], [3.573628, 6.425667, 5.32345], [7.139739, 0.94351, 14.136372], [1.769096, 2.512504, 15.267033], [7.135047, 4.099285, 15.811182], [7.133875, 1.659672, 16.693875], [1.767871, 3.305756, 17.542357], [3.585672, 0.019972, 0.011272], [5.373667, 1.599619, 0.7802], [7.161263, 3.245703, 1.628682], [7.160091, 0.806091, 2.511375], [5.372442, 2.392871, 3.055524], [5.366999, 7.960849, 4.186185], [1.77951, 2.478692, 12.999108], [7.1441, 4.066663, 12.468196], [7.145305, 1.630725, 11.571535], [1.78121, 3.269943, 10.727348], [5.358352, 0.850951, 9.980081], [7.147569, 2.452688, 9.161279], [1.783186, 4.054424, 8.342476], [5.360328, 1.635432, 7.595209], [7.149833, 3.27465, 6.751022], [7.151039, 0.838712, 5.854361], [5.362028, 2.426683, 5.32345], [1.774539, 4.942494, 14.136372], [3.557496, 6.511488, 15.267033], [1.769847, 8.098268, 15.811182], [1.768675, 5.658656, 16.693875], [3.556271, 7.30474, 17.542357], [5.374072, 4.018956, 0.011272], [7.162067, 5.598603, 0.7802], [1.796063, 7.244687, 1.628682], [1.794891, 4.805074, 2.511375], [7.160842, 6.391855, 3.055524], [7.155399, 3.961865, 4.186185], [3.56791, 6.477676, 12.999108], [1.7789, 8.065647, 12.468196], [1.780105, 5.629709, 11.571535], [3.56961, 7.268927, 10.727348], [7.146752, 4.849935, 9.980081], [1.782369, 6.451671, 9.161279], [3.571586, 8.053408, 8.342476], [7.148728, 5.634416, 7.595209], [1.784633, 7.273634, 6.751022], [1.785839, 4.837696, 5.854361], [7.150428, 6.425667, 5.32345]]}, "relaxed_by_dft_angstrom": {"symbols": ["Cu", "Cu", "Cu", "Cu", "Cu", "Cu", "Cu", "Cu", "Cu", "Cu", "Cu", "Cu", "Cu", "Cu", "Cu", "Cu", "Cu", "Cu", "Cu", "Cu", "Cu", "Cu", "Cu", "Cu", "Cu", "Cu", "Cu", "Cu", "Cu", "Cu", "Cu", "Cu", "Cu", "Cu", "Cu", "Cu", "Cu", "Cu", "Cu", "Cu", "Cu", "Cu", "Cu", "Cu", "Cu", "Cu", "Cu", "Cu", "Cu", "Cu", "Cu", "Cu", "Cu", "Cu", "Cu", "Cu", "Cu", "Cu", "Cu", "Cu", "Cu", "Cu", "Cu", "Cu", "Cu", "Cu", "Cu", "Cu", "Cu", "Cu", "Cu", "Cu", "Cu", "Cu", "Cu", "Cu", "Cu", "Cu", "Cu", "Cu", "Cu", "Cu", "Cu", "Cu", "Cu", "Cu", "Cu", "Cu"], "cell": [[7.1536, 0.0, 0.0], [0.0, 7.997968, 0.0], [1.758593, 0.866447, 18.300013]], "positions": [[3.562939, 0.94351, 14.136372], [5.345896, 2.512504, 15.267033], [3.558247, 4.099284, 15.811182], [3.557075, 1.659672, 16.693875], [5.344671, 3.305756, 17.542357], [7.162473, 0.019972, 0.011272], [1.796867, 1.599619, 0.7802], [3.584463, 3.245703, 1.628682], [3.583291, 0.806091, 2.511375], [1.795642, 2.392871, 3.055524], [1.790199, 7.960849, 4.186185], [5.35631, 2.478692, 12.999108], [3.5673, 4.066663, 12.468196], [3.568505, 1.630725, 11.571535], [5.35801, 3.269943, 10.727348], [1.781552, 0.850951, 9.980081], [3.570769, 2.452687, 9.161279], [5.359986, 4.054424, 8.342476], [1.783528, 1.635432, 7.595209], [3.573033, 3.27465, 6.751022], [3.574239, 0.838712, 5.854361], [1.785228, 2.426683, 5.32345], [5.351339, 4.942494, 14.136372], [7.134296, 6.511488, 15.267033], [5.346647, 8.098268, 15.811182], [5.345475, 5.658656, 16.693875], [7.133071, 7.30474, 17.542357], [1.797273, 4.018956, 0.011272], [3.585267, 5.598603, 0.7802], [5.372863, 7.244687, 1.628682], [5.371691, 4.805075, 2.511375], [3.584042, 6.391855, 3.055524], [3.578599, 3.961865, 4.186185], [7.14471, 6.477676, 12.999108], [5.3557, 8.065647, 12.468196], [5.356905, 5.629709, 11.571535], [7.14641, 7.268927, 10.727348], [3.569952, 4.849935, 9.980081], [5.359169, 6.451672, 9.161279], [7.148386, 8.053408, 8.342476], [3.571928, 5.634416, 7.595209], [5.361433, 7.273634, 6.751022], [5.362639, 4.837696, 5.854361], [3.573628, 6.425667, 5.32345], [7.139739, 0.94351, 14.136372], [1.769096, 2.512504, 15.267033], [7.135047, 4.099284, 15.811182], [7.133875, 1.659672, 16.693875], [1.767871, 3.305756, 17.542357], [3.585673, 0.019972, 0.011272], [5.373667, 1.599619, 0.7802], [7.161263, 3.245703, 1.628682], [7.160091, 0.806091, 2.511375], [5.372442, 2.392871, 3.055524], [5.366999, 7.960849, 4.186185], [1.77951, 2.478692, 12.999108], [7.1441, 4.066663, 12.468196], [7.145305, 1.630725, 11.571535], [1.78121, 3.269943, 10.727348], [5.358352, 0.850951, 9.980081], [7.147569, 2.452687, 9.161279], [1.783186, 4.054424, 8.342476], [5.360328, 1.635432, 7.595209], [7.149833, 3.27465, 6.751022], [7.151039, 0.838712, 5.854361], [5.362028, 2.426683, 5.32345], [1.774539, 4.942494, 14.136372], [3.557496, 6.511488, 15.267033], [1.769847, 8.098268, 15.811182], [1.768675, 5.658656, 16.693875], [3.556271, 7.30474, 17.542357], [5.374073, 4.018956, 0.011272], [7.162067, 5.598603, 0.7802], [1.796063, 7.244687, 1.628682], [1.794891, 4.805075, 2.511375], [7.160842, 6.391855, 3.055524], [7.155399, 3.961865, 4.186185], [3.56791, 6.477676, 12.999108], [1.7789, 8.065647, 12.468196], [1.780105, 5.629709, 11.571535], [3.56961, 7.268927, 10.727348], [7.146752, 4.849935, 9.980081], [1.782369, 6.451672, 9.161279], [3.571586, 8.053408, 8.342476], [7.148728, 5.634416, 7.595209], [1.784633, 7.273634, 6.751022], [1.785839, 4.837696, 5.854361], [7.150428, 6.425667, 5.32345]]}}, {"cell": "Σ5(210) tilt boundary with one Pt", "site": "in place of one Cu, 0.0 Å from site 3, 12 neighbours at 2.64–2.69 Å and the next at 3.57", "energy_from_the_grain_eV": -0.396, "k_mesh": [5, 4, 2], "energy_eV": -589447.7658938984, "stress_GPa": [[1.2679, 0.001, -0.0473], [0.001, 1.9453, 0.0347], [-0.0473, 0.0347, -0.1726]], "total_site_moment_bohr_magnetons": 0.0, "start_made_by": "relaxation in the learned potential PET-OMat", "start_angstrom": {"symbols": ["Cu", "Cu", "Cu", "Cu", "Cu", "Cu", "Cu", "Cu", "Cu", "Cu", "Cu", "Cu", "Cu", "Cu", "Cu", "Cu", "Cu", "Cu", "Cu", "Cu", "Cu", "Cu", "Cu", "Cu", "Cu", "Cu", "Cu", "Cu", "Cu", "Cu", "Cu", "Cu", "Cu", "Cu", "Cu", "Cu", "Cu", "Cu", "Cu", "Cu", "Cu", "Cu", "Cu", "Cu", "Cu", "Cu", "Cu", "Cu", "Cu", "Cu", "Cu", "Cu", "Cu", "Cu", "Cu", "Cu", "Cu", "Cu", "Cu", "Cu", "Cu", "Cu", "Cu", "Cu", "Cu", "Cu", "Cu", "Cu", "Cu", "Cu", "Cu", "Cu", "Cu", "Cu", "Cu", "Cu", "Pt", "Cu", "Cu", "Cu", "Cu", "Cu", "Cu", "Cu", "Cu", "Cu", "Cu", "Cu"], "cell": [[7.1536, 0.0, 0.0], [0.0, 7.997968, 0.0], [1.758593, 0.866447, 18.300013]], "positions": [[3.563656, 0.942131, 14.142024], [5.34587, 2.507306, 15.269416], [3.559014, 4.095889, 15.801904], [3.556119, 1.660818, 16.694427], [5.344316, 3.307175, 17.534926], [7.161576, 0.02497, 0.010836], [1.796844, 1.604287, 0.77624], [3.58323, 3.241336, 1.615132], [3.581671, 0.817783, 2.504755], [1.803406, 2.397878, 3.055684], [1.795192, 7.975329, 4.191664], [5.357241, 2.478395, 13.006247], [3.566419, 4.065857, 12.480487], [3.568209, 1.62897, 11.584999], [5.358753, 3.26992, 10.742478], [1.781731, 0.851523, 9.994513], [3.571034, 2.451871, 9.182903], [5.359214, 4.055668, 8.368214], [1.785303, 1.636216, 7.612696], [3.573842, 3.26557, 6.777446], [3.574962, 0.844389, 5.874893], [1.797923, 2.423317, 5.336085], [5.351931, 4.942088, 14.138095], [7.133826, 6.511889, 15.269411], [5.345718, 8.096093, 15.814053], [5.345128, 5.658827, 16.689363], [7.13158, 7.308588, 17.541961], [1.797374, 4.021047, -0.00458], [3.583916, 5.605515, 0.776438], [5.372537, 7.256802, 1.626594], [5.345621, 4.818689, 2.463514], [3.582744, 6.411025, 3.058524], [3.578567, 3.990174, 4.191606], [7.143852, 6.478503, 13.003695], [5.355658, 8.065334, 12.476754], [5.356951, 5.63003, 11.579985], [7.146984, 7.270335, 10.735671], [3.570389, 4.851459, 9.996173], [5.358791, 6.454688, 9.172586], [7.148645, 8.057169, 8.354157], [3.572668, 5.639138, 7.608843], [5.365072, 7.280829, 6.761765], [5.337831, 4.845566, 5.912151], [3.574286, 6.440184, 5.330021], [7.139613, 0.941059, 14.141466], [1.768909, 2.509064, 15.271241], [7.13432, 4.09628, 15.802414], [7.134036, 1.659428, 16.693374], [1.767068, 3.307925, 17.540255], [3.585241, 0.024178, 0.007698], [5.372065, 1.603899, 0.775858], [7.160434, 3.242496, 1.609457], [7.159478, 0.805012, 2.512852], [5.361796, 2.396361, 3.055092], [5.362508, 7.974127, 4.191271], [1.778568, 2.478009, 13.007484], [7.14532, 4.066731, 12.478805], [7.146003, 1.629932, 11.582083], [1.781095, 3.270113, 10.742736], [5.358971, 0.85163, 9.994182], [7.148078, 2.453223, 9.17595], [1.785407, 4.055663, 8.367879], [5.360148, 1.636763, 7.612549], [7.150559, 3.265137, 6.783587], [7.152109, 0.831265, 5.862137], [5.351771, 2.424095, 5.335623], [1.773958, 4.944266, 14.140251], [3.557546, 6.510249, 15.269783], [1.7704, 8.096133, 15.812795], [1.768024, 5.657282, 16.688864], [3.556536, 7.308767, 17.541842], [5.372568, 4.021202, -0.003988], [7.161769, 5.606054, 0.767615], [1.79407, 7.256605, 1.626558], [1.818582, 4.819182, 2.464148], [7.159267, 6.397875, 3.052423], [7.154961, 3.983267, 4.193556], [3.568449, 6.478075, 13.004483], [1.779027, 8.06492, 12.48037], [1.780329, 5.630487, 11.58063], [3.569634, 7.269869, 10.736856], [7.14705, 4.851073, 9.995827], [1.783965, 6.45468, 9.172622], [3.572237, 8.0548, 8.356823], [7.149235, 5.639711, 7.617144], [1.782315, 7.28097, 6.761505], [1.81201, 4.845254, 5.912256], [7.151179, 6.419985, 5.330603]]}, "relaxed_by_dft_angstrom": {"symbols": ["Cu", "Cu", "Cu", "Cu", "Cu", "Cu", "Cu", "Cu", "Cu", "Cu", "Cu", "Cu", "Cu", "Cu", "Cu", "Cu", "Cu", "Cu", "Cu", "Cu", "Cu", "Cu", "Cu", "Cu", "Cu", "Cu", "Cu", "Cu", "Cu", "Cu", "Cu", "Cu", "Cu", "Cu", "Cu", "Cu", "Cu", "Cu", "Cu", "Cu", "Cu", "Cu", "Cu", "Cu", "Cu", "Cu", "Cu", "Cu", "Cu", "Cu", "Cu", "Cu", "Cu", "Cu", "Cu", "Cu", "Cu", "Cu", "Cu", "Cu", "Cu", "Cu", "Cu", "Cu", "Cu", "Cu", "Cu", "Cu", "Cu", "Cu", "Cu", "Cu", "Cu", "Cu", "Cu", "Cu", "Pt", "Cu", "Cu", "Cu", "Cu", "Cu", "Cu", "Cu", "Cu", "Cu", "Cu", "Cu"], "cell": [[7.1536, 0.0, 0.0], [0.0, 7.997968, 0.0], [1.758593, 0.866447, 18.300013]], "positions": [[3.563993, 0.933672, 14.142055], [5.345988, 2.499925, 15.267128], [3.558372, 4.089664, 15.812841], [3.556045, 1.657696, 16.693751], [5.344542, 3.303626, 17.53335], [7.161645, 0.025676, 0.010465], [1.796004, 1.608793, 0.775313], [3.583084, 3.245686, 1.615221], [3.581663, 0.82384, 2.491457], [1.804863, 2.404312, 3.056386], [1.795382, 7.983641, 4.192208], [5.356512, 2.474947, 13.007057], [3.567232, 4.062845, 12.469895], [3.568963, 1.627623, 11.58633], [5.358655, 3.267667, 10.742216], [1.781199, 0.850831, 9.995927], [3.571291, 2.451212, 9.183466], [5.358951, 4.05591, 8.365234], [1.784139, 1.639139, 7.61426], [3.57371, 3.266837, 6.775022], [3.574947, 0.84413, 5.887055], [1.79954, 2.422794, 5.335691], [5.351689, 4.934909, 14.137964], [7.134795, 6.504229, 15.267923], [5.346584, 8.089729, 15.826615], [5.345466, 5.654165, 16.68762], [7.133527, 7.306058, 17.540232], [1.797323, 4.021641, -0.004243], [3.584421, 5.611264, 0.772981], [5.372727, 7.261515, 1.626405], [5.343734, 4.827215, 2.45144], [3.582472, 6.419283, 3.059344], [3.578086, 3.997, 4.191513], [7.143829, 6.474091, 13.005343], [5.355681, 8.061524, 12.467214], [5.357094, 5.628111, 11.581592], [7.146801, 7.266627, 10.737008], [3.57031, 4.84957, 9.997466], [5.360126, 6.454535, 9.173693], [7.14906, 8.056361, 8.355061], [3.572963, 5.643655, 7.612415], [5.364904, 7.282795, 6.760882], [5.33624, 4.848812, 5.922018], [3.574143, 6.44195, 5.32924], [7.1392, 0.93325, 14.140912], [1.769751, 2.500931, 15.268], [7.13491, 4.089927, 15.811873], [7.13491, 1.657821, 16.692798], [1.767195, 3.305352, 17.538339], [3.585225, 0.024574, 0.004824], [5.372529, 1.608142, 0.775658], [7.159741, 3.246369, 1.609827], [7.159219, 0.814941, 2.501912], [5.358738, 2.403185, 3.056242], [5.360586, 7.983644, 4.191461], [1.779631, 2.473542, 13.007805], [7.14488, 4.063015, 12.469185], [7.145521, 1.627508, 11.585695], [1.781197, 3.267419, 10.742741], [5.35946, 0.850994, 9.995713], [7.14804, 2.453201, 9.178138], [1.785315, 4.055753, 8.36574], [5.361225, 1.638924, 7.614152], [7.150582, 3.265863, 6.781913], [7.151007, 0.835274, 5.874946], [5.349944, 2.423985, 5.335788], [1.775321, 4.93484, 14.138985], [3.557614, 6.504299, 15.268757], [1.769765, 8.090239, 15.824964], [1.768427, 5.653565, 16.687936], [3.555215, 7.305671, 17.541012], [5.372701, 4.02121, -0.004812], [7.160707, 5.60945, 0.768312], [1.793432, 7.261591, 1.626404], [1.820252, 4.827252, 2.452244], [7.159181, 6.409285, 3.052515], [7.15477, 3.988374, 4.193783], [3.568778, 6.474255, 13.006382], [1.779521, 8.061355, 12.468303], [1.780501, 5.628769, 11.583332], [3.569874, 7.266754, 10.736855], [7.147474, 4.849151, 9.995906], [1.782296, 6.453924, 9.174691], [3.57196, 8.055173, 8.35854], [7.149494, 5.641532, 7.61597], [1.782569, 7.282569, 6.7619], [1.813401, 4.848519, 5.922984], [7.15145, 6.42677, 5.331035]]}}, {"cell": "Σ5(210) tilt boundary with one Pt", "site": "in place of one Cu, 0.1 Å from site 2, 11 neighbours at 2.51–2.68 Å and the next at 3.26", "energy_from_the_grain_eV": -0.134, "k_mesh": [5, 4, 2], "energy_eV": -589447.5069313574, "stress_GPa": [[1.101, 0.0025, -0.0507], [0.0025, 1.6447, -0.0544], [-0.0507, -0.0544, 0.0318]], "total_site_moment_bohr_magnetons": 0.0, "start_made_by": "relaxation in the learned potential PET-OMat", "start_angstrom": {"symbols": ["Cu", "Cu", "Cu", "Cu", "Cu", "Cu", "Cu", "Cu", "Cu", "Cu", "Cu", "Cu", "Cu", "Cu", "Cu", "Cu", "Cu", "Cu", "Cu", "Cu", "Cu", "Cu", "Cu", "Cu", "Cu", "Cu", "Cu", "Cu", "Cu", "Cu", "Cu", "Cu", "Cu", "Cu", "Cu", "Cu", "Cu", "Cu", "Cu", "Cu", "Cu", "Cu", "Cu", "Cu", "Cu", "Cu", "Cu", "Cu", "Cu", "Cu", "Cu", "Cu", "Cu", "Cu", "Cu", "Cu", "Cu", "Cu", "Cu", "Cu", "Cu", "Cu", "Cu", "Cu", "Cu", "Cu", "Cu", "Cu", "Cu", "Cu", "Cu", "Cu", "Cu", "Cu", "Cu", "Cu", "Cu", "Cu", "Cu", "Cu", "Cu", "Cu", "Cu", "Cu", "Cu", "Cu", "Pt", "Cu"], "cell": [[7.1536, 0.0, 0.0], [0.0, 7.997968, 0.0], [1.758593, 0.866447, 18.300013]], "positions": [[3.564053, 0.942899, 14.145], [5.34556, 2.501253, 15.274841], [3.55801, 4.088262, 15.814026], [3.556461, 1.649632, 16.697867], [5.345174, 3.296983, 17.543138], [7.162311, 0.010207, 0.011688], [1.796225, 1.590363, 0.776511], [3.582702, 3.236665, 1.62055], [3.581145, 0.800057, 2.506285], [1.795643, 2.385665, 3.047651], [1.790995, 7.970392, 4.189943], [5.356238, 2.488777, 13.010099], [3.567214, 4.076004, 12.476103], [3.569319, 1.640043, 11.58801], [5.358028, 3.283366, 10.742638], [1.781525, 0.863912, 10.002853], [3.568954, 2.465522, 9.184455], [5.359836, 4.068195, 8.364941], [1.783456, 1.639053, 7.619258], [3.585238, 3.258852, 6.7734], [3.588936, 0.853233, 5.879631], [1.785095, 2.370222, 5.318776], [5.350422, 4.940456, 14.1438], [7.1339, 6.501008, 15.275498], [5.346541, 8.087386, 15.813945], [5.344764, 5.648621, 16.697306], [7.133418, 7.296689, 17.546772], [1.796839, 4.011767, 0.014565], [3.58253, 5.590923, 0.78002], [5.373092, 7.239117, 1.632552], [5.371317, 4.799931, 2.485104], [3.582532, 6.384311, 3.053705], [3.617297, 3.941105, 4.161964], [7.144644, 6.486628, 13.0099], [5.355144, 8.073575, 12.479071], [5.357147, 5.639944, 11.584533], [7.146444, 7.279841, 10.741758], [3.567802, 4.865773, 9.991958], [5.359184, 6.463189, 9.177918], [7.151569, 8.070515, 8.365598], [3.582079, 5.655478, 7.605052], [5.36138, 7.301861, 6.794837], [5.362906, 4.834222, 5.884623], [3.645036, 6.482979, 5.317387], [7.139463, 0.942005, 14.144708], [1.770324, 2.500513, 15.270763], [7.135839, 4.087727, 15.807773], [7.134783, 1.648849, 16.695778], [1.767284, 3.296651, 17.541594], [3.585937, 0.010432, 0.011753], [5.373885, 1.588937, 0.777691], [7.162097, 3.235885, 1.620584], [7.161371, 0.800238, 2.508331], [5.371127, 2.390668, 3.048482], [5.366245, 7.991862, 4.180685], [1.779165, 2.490965, 13.004379], [7.144111, 4.076596, 12.477797], [7.144145, 1.6401, 11.587737], [1.780721, 3.285986, 10.732187], [5.358277, 0.863432, 9.99842], [7.149117, 2.465406, 9.184126], [1.783378, 4.069542, 8.347355], [5.360328, 1.658899, 7.616858], [7.137501, 3.258983, 6.773472], [7.13577, 0.853057, 5.879412], [5.362198, 2.432489, 5.322122], [1.775875, 4.94202, 14.142042], [3.558227, 6.500734, 15.273748], [1.770202, 8.086886, 15.811886], [1.769584, 5.649185, 16.696593], [3.55614, 7.297299, 17.544253], [5.374342, 4.009126, 0.004426], [7.164528, 5.59063, 0.780401], [1.795388, 7.236084, 1.62972], [1.794572, 4.79607, 2.524983], [7.161539, 6.383825, 3.054607], [7.116752, 3.939118, 4.161475], [3.567249, 6.485578, 13.008622], [1.779078, 8.075328, 12.481772], [1.779522, 5.640597, 11.58239], [3.569183, 7.279909, 10.741464], [7.148759, 4.865544, 9.991786], [1.782347, 6.469258, 9.172398], [3.568433, 8.070444, 8.365368], [7.138983, 5.655317, 7.604837], [1.784641, 7.308481, 6.744979], [1.786032, 4.865137, 5.788764], [7.079671, 6.482995, 5.31764]]}, "relaxed_by_dft_angstrom": {"symbols": ["Cu", "Cu", "Cu", "Cu", "Cu", "Cu", "Cu", "Cu", "Cu", "Cu", "Cu", "Cu", "Cu", "Cu", "Cu", "Cu", "Cu", "Cu", "Cu", "Cu", "Cu", "Cu", "Cu", "Cu", "Cu", "Cu", "Cu", "Cu", "Cu", "Cu", "Cu", "Cu", "Cu", "Cu", "Cu", "Cu", "Cu", "Cu", "Cu", "Cu", "Cu", "Cu", "Cu", "Cu", "Cu", "Cu", "Cu", "Cu", "Cu", "Cu", "Cu", "Cu", "Cu", "Cu", "Cu", "Cu", "Cu", "Cu", "Cu", "Cu", "Cu", "Cu", "Cu", "Cu", "Cu", "Cu", "Cu", "Cu", "Cu", "Cu", "Cu", "Cu", "Cu", "Cu", "Cu", "Cu", "Cu", "Cu", "Cu", "Cu", "Cu", "Cu", "Cu", "Cu", "Cu", "Cu", "Pt", "Cu"], "cell": [[7.1536, 0.0, 0.0], [0.0, 7.997968, 0.0], [1.758593, 0.866447, 18.300013]], "positions": [[3.564053, 0.942899, 14.145], [5.34556, 2.501253, 15.274841], [3.55801, 4.088262, 15.814026], [3.556461, 1.649632, 16.697867], [5.345174, 3.296983, 17.543138], [7.162311, 0.010207, 0.011688], [1.796225, 1.590363, 0.776511], [3.582702, 3.236665, 1.62055], [3.581145, 0.800057, 2.506285], [1.795643, 2.385665, 3.047651], [1.790995, 7.970392, 4.189943], [5.356238, 2.488777, 13.010099], [3.567214, 4.076004, 12.476103], [3.569319, 1.640043, 11.58801], [5.358028, 3.283366, 10.742638], [1.781525, 0.863912, 10.002853], [3.568954, 2.465522, 9.184455], [5.359836, 4.068195, 8.364941], [1.783456, 1.639053, 7.619258], [3.585238, 3.258852, 6.7734], [3.588936, 0.853233, 5.879631], [1.785095, 2.370222, 5.318776], [5.350422, 4.940456, 14.1438], [7.1339, 6.501008, 15.275498], [5.346541, 8.087386, 15.813945], [5.344764, 5.648621, 16.697306], [7.133418, 7.296689, 17.546772], [1.796839, 4.011767, 0.014565], [3.58253, 5.590923, 0.78002], [5.373092, 7.239117, 1.632552], [5.371317, 4.799931, 2.485104], [3.582532, 6.384311, 3.053705], [3.617297, 3.941105, 4.161964], [7.144644, 6.486628, 13.0099], [5.355144, 8.073575, 12.479071], [5.357147, 5.639944, 11.584533], [7.146444, 7.279841, 10.741758], [3.567802, 4.865773, 9.991958], [5.359184, 6.463189, 9.177918], [7.151569, 8.070515, 8.365598], [3.582079, 5.655478, 7.605052], [5.36138, 7.301861, 6.794837], [5.362906, 4.834222, 5.884623], [3.645036, 6.482979, 5.317387], [7.139463, 0.942005, 14.144708], [1.770324, 2.500513, 15.270763], [7.135839, 4.087727, 15.807773], [7.134783, 1.648849, 16.695778], [1.767284, 3.296651, 17.541594], [3.585937, 0.010432, 0.011753], [5.373885, 1.588937, 0.777691], [7.162097, 3.235885, 1.620584], [7.161371, 0.800238, 2.508331], [5.371127, 2.390668, 3.048482], [5.366245, 7.991862, 4.180685], [1.779165, 2.490965, 13.004379], [7.144111, 4.076596, 12.477797], [7.144145, 1.6401, 11.587737], [1.780721, 3.285986, 10.732187], [5.358277, 0.863432, 9.99842], [7.149117, 2.465406, 9.184126], [1.783378, 4.069542, 8.347355], [5.360328, 1.658899, 7.616858], [7.137501, 3.258983, 6.773472], [7.13577, 0.853057, 5.879412], [5.362198, 2.432489, 5.322122], [1.775875, 4.94202, 14.142042], [3.558227, 6.500734, 15.273748], [1.770202, 8.086886, 15.811886], [1.769584, 5.649185, 16.696593], [3.55614, 7.297299, 17.544253], [5.374342, 4.009126, 0.004426], [7.164528, 5.59063, 0.780401], [1.795388, 7.236084, 1.62972], [1.794572, 4.79607, 2.524983], [7.161539, 6.383825, 3.054607], [7.116752, 3.939118, 4.161475], [3.567249, 6.485578, 13.008622], [1.779078, 8.075328, 12.481772], [1.779522, 5.640597, 11.58239], [3.569183, 7.279909, 10.741464], [7.148759, 4.865544, 9.991786], [1.782347, 6.469258, 9.172398], [3.568433, 8.070444, 8.365368], [7.138983, 5.655317, 7.604837], [1.784641, 7.308481, 6.744979], [1.786032, 4.865137, 5.788764], [7.079671, 6.482995, 5.31764]]}}, {"cell": "Σ5(210) tilt boundary with one Pt", "site": "in place of one Cu, 0.0 Å from site 5, with like sites only 2.50 Å apart, 12 neighbours at 2.49–2.64 Å and the next at 3.52", "energy_from_the_grain_eV": -0.047, "k_mesh": [5, 4, 2], "energy_eV": -589447.4112165482, "stress_GPa": [[0.9791, -0.0012, -0.0483], [-0.0012, 1.5521, 0.0443], [-0.0483, 0.0443, -0.3967]], "total_site_moment_bohr_magnetons": 0.0, "start_made_by": "relaxation in the learned potential PET-OMat", "start_angstrom": {"symbols": ["Cu", "Cu", "Cu", "Cu", "Cu", "Cu", "Cu", "Cu", "Cu", "Cu", "Cu", "Cu", "Cu", "Cu", "Cu", "Cu", "Cu", "Cu", "Cu", "Cu", "Cu", "Cu", "Cu", "Cu", "Cu", "Cu", "Cu", "Cu", "Cu", "Cu", "Cu", "Cu", "Cu", "Cu", "Cu", "Cu", "Cu", "Cu", "Cu", "Cu", "Cu", "Cu", "Cu", "Cu", "Cu", "Cu", "Cu", "Cu", "Pt", "Cu", "Cu", "Cu", "Cu", "Cu", "Cu", "Cu", "Cu", "Cu", "Cu", "Cu", "Cu", "Cu", "Cu", "Cu", "Cu", "Cu", "Cu", "Cu", "Cu", "Cu", "Cu", "Cu", "Cu", "Cu", "Cu", "Cu", "Cu", "Cu", "Cu", "Cu", "Cu", "Cu", "Cu", "Cu", "Cu", "Cu", "Cu", "Cu"], "cell": [[7.1536, 0.0, 0.0], [0.0, 7.997968, 0.0], [1.758593, 0.866447, 18.300013]], "positions": [[3.568078, 0.940346, 14.118724], [5.346234, 2.517735, 15.260028], [3.567711, 4.113123, 15.780569], [3.570615, 1.640834, 16.678303], [5.34521, 3.305273, 17.544056], [7.162163, -0.01584, 0.034449], [1.829018, 1.580525, 0.817516], [3.584393, 3.245607, 1.655622], [3.583075, 0.791229, 2.517902], [1.806431, 2.38009, 3.083791], [1.793501, 7.961159, 4.200863], [5.355749, 2.480685, 12.993821], [3.565324, 4.067343, 12.468433], [3.57469, 1.631917, 11.56192], [5.357949, 3.274843, 10.727018], [1.781198, 0.856301, 9.984564], [3.571682, 2.4598, 9.162776], [5.359666, 4.062833, 8.347806], [1.783502, 1.642694, 7.606066], [3.573428, 3.285569, 6.762088], [3.573677, 0.851636, 5.861015], [1.783315, 2.439656, 5.345456], [5.351143, 4.944132, 14.134418], [7.121346, 6.52726, 15.26037], [5.346183, 8.106287, 15.813541], [5.345818, 5.661205, 16.698863], [7.128286, 7.302919, 17.548022], [1.828553, 4.043383, 0.046488], [3.585189, 5.604125, 0.802199], [5.372275, 7.228115, 1.647183], [5.365709, 4.80165, 2.55155], [3.583046, 6.388299, 3.078674], [3.578024, 3.96169, 4.212257], [7.140905, 6.47684, 12.994014], [5.35503, 8.065618, 12.459377], [5.356567, 5.630409, 11.569048], [7.146435, 7.271709, 10.726599], [3.570893, 4.855223, 9.982159], [5.35931, 6.458082, 9.164422], [7.148921, 8.061133, 8.346971], [3.572791, 5.643339, 7.604222], [5.361845, 7.285255, 6.760567], [5.363745, 4.850875, 5.862466], [3.574105, 6.438654, 5.34106], [7.135517, 0.939924, 14.118841], [1.770312, 2.492804, 15.206234], [7.126609, 4.113741, 15.779788], [7.121398, 1.639679, 16.67683], [1.767713, 3.311034, 17.547489], [3.586151, 0.010414, 0.01463], [5.341857, 1.580068, 0.817371], [7.160741, 3.258893, 1.699159], [7.159907, 0.798524, 2.540494], [5.360696, 2.379779, 3.083565], [5.364369, 7.960068, 4.200555], [1.778953, 2.471284, 12.958643], [7.145353, 4.067328, 12.46926], [7.138259, 1.631859, 11.562176], [1.780693, 3.278335, 10.713084], [5.358029, 0.853559, 9.978092], [7.146071, 2.459401, 9.163186], [1.783507, 4.064664, 8.342489], [5.360429, 1.642667, 7.604582], [7.149162, 3.28625, 6.763688], [7.151742, 0.849702, 5.861035], [5.364151, 2.439068, 5.344809], [1.774802, 4.966098, 14.120196], [3.571547, 6.525289, 15.260374], [1.771161, 8.091271, 15.795028], [1.768754, 5.713152, 16.68604], [3.561378, 7.303158, 17.547757], [5.34292, 4.04355, 0.047599], [7.162598, 5.59583, 0.798588], [1.796166, 7.228556, 1.646573], [1.800324, 4.801606, 2.54907], [7.160859, 6.383632, 3.07236], [7.156253, 3.959104, 4.206548], [3.570034, 6.476738, 12.993891], [1.778533, 8.061859, 12.464552], [1.779371, 5.63153, 11.568201], [3.568701, 7.271448, 10.726375], [7.145194, 4.855124, 9.98175], [1.781949, 6.457716, 9.164491], [3.570398, 8.060935, 8.346781], [7.147702, 5.643778, 7.602836], [1.783966, 7.284464, 6.760361], [1.785037, 4.851474, 5.861975], [7.150213, 6.438752, 5.33711]]}, "relaxed_by_dft_angstrom": {"symbols": ["Cu", "Cu", "Cu", "Cu", "Cu", "Cu", "Cu", "Cu", "Cu", "Cu", "Cu", "Cu", "Cu", "Cu", "Cu", "Cu", "Cu", "Cu", "Cu", "Cu", "Cu", "Cu", "Cu", "Cu", "Cu", "Cu", "Cu", "Cu", "Cu", "Cu", "Cu", "Cu", "Cu", "Cu", "Cu", "Cu", "Cu", "Cu", "Cu", "Cu", "Cu", "Cu", "Cu", "Cu", "Cu", "Cu", "Cu", "Cu", "Pt", "Cu", "Cu", "Cu", "Cu", "Cu", "Cu", "Cu", "Cu", "Cu", "Cu", "Cu", "Cu", "Cu", "Cu", "Cu", "Cu", "Cu", "Cu", "Cu", "Cu", "Cu", "Cu", "Cu", "Cu", "Cu", "Cu", "Cu", "Cu", "Cu", "Cu", "Cu", "Cu", "Cu", "Cu", "Cu", "Cu", "Cu", "Cu", "Cu"], "cell": [[7.1536, 0.0, 0.0], [0.0, 7.997968, 0.0], [1.758593, 0.866447, 18.300013]], "positions": [[3.567668, 0.931071, 14.117488], [5.347054, 2.509293, 15.257283], [3.568605, 4.106349, 15.786485], [3.573773, 1.636546, 16.676317], [5.344863, 3.302265, 17.541991], [7.162387, -0.019892, 0.034829], [1.832905, 1.584241, 0.819682], [3.583973, 3.250653, 1.65693], [3.582884, 0.798537, 2.514004], [1.806064, 2.390392, 3.084697], [1.789042, 7.970732, 4.202498], [5.356039, 2.477108, 12.993773], [3.566244, 4.065378, 12.455897], [3.575264, 1.630839, 11.563293], [5.357255, 3.274312, 10.726951], [1.781444, 0.856913, 9.984969], [3.572221, 2.460288, 9.163093], [5.359265, 4.062405, 8.345751], [1.783697, 1.644851, 7.60793], [3.573341, 3.285457, 6.759507], [3.573791, 0.852236, 5.875033], [1.783366, 2.438201, 5.343442], [5.351468, 4.94012, 14.130336], [7.12523, 6.518482, 15.259041], [5.346929, 8.095745, 15.823724], [5.345966, 5.654923, 16.695488], [7.126389, 7.299628, 17.547763], [1.830816, 4.044579, 0.04643], [3.585315, 5.608216, 0.803072], [5.371268, 7.232915, 1.648055], [5.366879, 4.811219, 2.54008], [3.582798, 6.396398, 3.080978], [3.578038, 3.972324, 4.212077], [7.142499, 6.474033, 12.995443], [5.355005, 8.061801, 12.449232], [5.356969, 5.632185, 11.569594], [7.146716, 7.269368, 10.725581], [3.570804, 4.856498, 9.981654], [5.359428, 6.458699, 9.163075], [7.14923, 8.060368, 8.346893], [3.572984, 5.645299, 7.603314], [5.361978, 7.284909, 6.758814], [5.362597, 4.851269, 5.874549], [3.574363, 6.441194, 5.33942], [7.135728, 0.929775, 14.117867], [1.770336, 2.481334, 15.203276], [7.125645, 4.106213, 15.786378], [7.1184, 1.63631, 16.676571], [1.768299, 3.306926, 17.548666], [3.585711, 0.012191, 0.015445], [5.337636, 1.584582, 0.81978], [7.160389, 3.264838, 1.702547], [7.159893, 0.808276, 2.521621], [5.360096, 2.390257, 3.084892], [5.36726, 7.971754, 4.202377], [1.778911, 2.468106, 12.959447], [7.14499, 4.065297, 12.455316], [7.138227, 1.630122, 11.564317], [1.781168, 3.276479, 10.713247], [5.357963, 0.853589, 9.979996], [7.145702, 2.459528, 9.164808], [1.783904, 4.063819, 8.341274], [5.360396, 1.643859, 7.606611], [7.149467, 3.285571, 6.762758], [7.15121, 0.850308, 5.87769], [5.36427, 2.438492, 5.343443], [1.774697, 4.953131, 14.118165], [3.568011, 6.518636, 15.258624], [1.770674, 8.088986, 15.814501], [1.769329, 5.711337, 16.687952], [3.563458, 7.299517, 17.548143], [5.340391, 4.044183, 0.046389], [7.161157, 5.596492, 0.80051], [1.797148, 7.233044, 1.647642], [1.798666, 4.8113, 2.538957], [7.160556, 6.396457, 3.07428], [7.155258, 3.968397, 4.210008], [3.569134, 6.47379, 12.994997], [1.779089, 8.058882, 12.450953], [1.779654, 5.631818, 11.568853], [3.568674, 7.269743, 10.725007], [7.145368, 4.855089, 9.981362], [1.781988, 6.457233, 9.162869], [3.570621, 8.060508, 8.34607], [7.147912, 5.644005, 7.602778], [1.783975, 7.284576, 6.758872], [1.785634, 4.851829, 5.873498], [7.150395, 6.438745, 5.336497]]}}, {"cell": "clean Σ9(221) tilt boundary", "dft_version": "0.2.0", "k_mesh": [4, 4, 2], "energy_eV": -636592.3994712739, "stress_GPa": [[0.9708, -0.0, -0.0], [-0.0, -0.3315, -0.0619], [-0.0, -0.0619, -0.0917]], "total_site_moment_bohr_magnetons": 0.0, "start_made_by": "relaxation in the learned potential PET-OMat", "start_angstrom": {"symbols": ["Cu", "Cu", "Cu", "Cu", "Cu", "Cu", "Cu", "Cu", "Cu", "Cu", "Cu", "Cu", "Cu", "Cu", "Cu", "Cu", "Cu", "Cu", "Cu", "Cu", "Cu", "Cu", "Cu", "Cu", "Cu", "Cu", "Cu", "Cu", "Cu", "Cu", "Cu", "Cu", "Cu", "Cu", "Cu", "Cu", "Cu", "Cu", "Cu", "Cu", "Cu", "Cu", "Cu", "Cu", "Cu", "Cu", "Cu", "Cu", "Cu", "Cu", "Cu", "Cu", "Cu", "Cu", "Cu", "Cu", "Cu", "Cu", "Cu", "Cu", "Cu", "Cu", "Cu", "Cu", "Cu", "Cu", "Cu", "Cu", "Cu", "Cu", "Cu", "Cu", "Cu", "Cu", "Cu", "Cu", "Cu", "Cu", "Cu", "Cu", "Cu", "Cu", "Cu", "Cu", "Cu", "Cu", "Cu", "Cu", "Cu", "Cu", "Cu", "Cu", "Cu", "Cu", "Cu", "Cu"], "cell": [[7.587539, -0.0, -0.0], [-0.0, 7.587539, -0.0], [-0.0, 2.402721, 19.598203]], "positions": [[5.68812, 9.375625, 15.15162], [6.95271, 3.921961, 15.783178], [5.68812, 6.052104, 16.300645], [6.95271, 8.132839, 16.919518], [5.68812, 2.650113, 17.546011], [6.95271, 4.77967, 18.116128], [5.68812, 6.873918, 18.711357], [6.95271, 8.972831, 19.317715], [0.629761, 1.107482, 0.306869], [1.894351, 3.206395, 0.913228], [0.629761, 5.300643, 1.508456], [1.894351, 7.430201, 2.078573], [0.629761, 1.947474, 2.705067], [1.894351, 4.02821, 3.323939], [0.629761, 6.158352, 3.841406], [1.894351, 0.704688, 4.472964], [6.95271, 7.332763, 14.467547], [6.95271, 3.095107, 13.490438], [5.68812, 5.159107, 13.942937], [0.629761, 6.926762, 12.363475], [6.95271, 8.973816, 11.868933], [0.629761, 3.618457, 11.425226], [6.95271, 5.651525, 10.679329], [0.629761, 7.741264, 10.023437], [6.95271, 2.33905, 9.601147], [0.629761, 4.428788, 8.945255], [6.95271, 6.461857, 8.199358], [0.629761, 1.106497, 7.755652], [6.95271, 3.153552, 7.26111], [1.894351, 4.921206, 5.681647], [0.629761, 6.985206, 6.134146], [0.629761, 2.74755, 5.157038], [0.629761, 9.375625, 15.15162], [1.894351, 3.921961, 15.783178], [0.629761, 6.052104, 16.300645], [1.894351, 8.132839, 16.919518], [0.629761, 2.650113, 17.546011], [1.894351, 4.77967, 18.116128], [0.629761, 6.873918, 18.711357], [1.894351, 8.972831, 19.317715], [3.15894, 1.107482, 0.306869], [4.42353, 3.206395, 0.913228], [3.15894, 5.300643, 1.508456], [4.42353, 7.430201, 2.078573], [3.15894, 1.947474, 2.705067], [4.42353, 4.02821, 3.323939], [3.15894, 6.158352, 3.841406], [4.42353, 0.704688, 4.472964], [1.894351, 7.332763, 14.467547], [1.894351, 3.095107, 13.490438], [0.629761, 5.159107, 13.942937], [3.15894, 6.926762, 12.363475], [1.894351, 8.973816, 11.868933], [3.15894, 3.618457, 11.425226], [1.894351, 5.651525, 10.679329], [3.15894, 7.741264, 10.023437], [1.894351, 2.33905, 9.601147], [3.15894, 4.428788, 8.945255], [1.894351, 6.461857, 8.199358], [3.15894, 1.106497, 7.755652], [1.894351, 3.153552, 7.26111], [4.42353, 4.921206, 5.681647], [3.15894, 6.985206, 6.134146], [3.15894, 2.74755, 5.157038], [3.15894, 9.375625, 15.15162], [4.42353, 3.921961, 15.783178], [3.15894, 6.052104, 16.300645], [4.42353, 8.132839, 16.919518], [3.15894, 2.650113, 17.546011], [4.42353, 4.77967, 18.116128], [3.15894, 6.873918, 18.711357], [4.42353, 8.972831, 19.317715], [5.68812, 1.107482, 0.306869], [6.95271, 3.206395, 0.913228], [5.68812, 5.300643, 1.508456], [6.95271, 7.430201, 2.078573], [5.68812, 1.947474, 2.705067], [6.95271, 4.02821, 3.323939], [5.68812, 6.158352, 3.841406], [6.95271, 0.704688, 4.472964], [4.42353, 7.332763, 14.467547], [4.42353, 3.095107, 13.490438], [3.15894, 5.159107, 13.942937], [5.68812, 6.926762, 12.363475], [4.42353, 8.973816, 11.868933], [5.68812, 3.618457, 11.425226], [4.42353, 5.651525, 10.679329], [5.68812, 7.741264, 10.023437], [4.42353, 2.33905, 9.601147], [5.68812, 4.428788, 8.945255], [4.42353, 6.461857, 8.199358], [5.68812, 1.106497, 7.755652], [4.42353, 3.153552, 7.26111], [6.95271, 4.921206, 5.681647], [5.68812, 6.985206, 6.134146], [5.68812, 2.74755, 5.157038]]}, "relaxed_by_dft_angstrom": {"symbols": ["Cu", "Cu", "Cu", "Cu", "Cu", "Cu", "Cu", "Cu", "Cu", "Cu", "Cu", "Cu", "Cu", "Cu", "Cu", "Cu", "Cu", "Cu", "Cu", "Cu", "Cu", "Cu", "Cu", "Cu", "Cu", "Cu", "Cu", "Cu", "Cu", "Cu", "Cu", "Cu", "Cu", "Cu", "Cu", "Cu", "Cu", "Cu", "Cu", "Cu", "Cu", "Cu", "Cu", "Cu", "Cu", "Cu", "Cu", "Cu", "Cu", "Cu", "Cu", "Cu", "Cu", "Cu", "Cu", "Cu", "Cu", "Cu", "Cu", "Cu", "Cu", "Cu", "Cu", "Cu", "Cu", "Cu", "Cu", "Cu", "Cu", "Cu", "Cu", "Cu", "Cu", "Cu", "Cu", "Cu", "Cu", "Cu", "Cu", "Cu", "Cu", "Cu", "Cu", "Cu", "Cu", "Cu", "Cu", "Cu", "Cu", "Cu", "Cu", "Cu", "Cu", "Cu", "Cu", "Cu"], "cell": [[7.587539, 0.0, 0.0], [0.0, 7.587539, 0.0], [0.0, 2.402721, 19.598203]], "positions": [[5.68812, 9.375625, 15.15162], [6.95271, 3.921961, 15.783178], [5.68812, 6.052104, 16.300645], [6.95271, 8.132839, 16.919518], [5.68812, 2.650113, 17.546011], [6.95271, 4.77967, 18.116128], [5.68812, 6.873918, 18.711357], [6.95271, 8.972831, 19.317715], [0.629761, 1.107482, 0.306869], [1.894351, 3.206395, 0.913228], [0.629761, 5.300643, 1.508456], [1.894351, 7.430201, 2.078573], [0.629761, 1.947474, 2.705067], [1.894351, 4.02821, 3.323939], [0.629761, 6.158352, 3.841406], [1.894351, 0.704688, 4.472964], [6.95271, 7.332763, 14.467547], [6.95271, 3.095107, 13.490438], [5.68812, 5.159107, 13.942937], [0.629761, 6.926762, 12.363475], [6.95271, 8.973816, 11.868933], [0.629761, 3.618457, 11.425226], [6.95271, 5.651525, 10.679329], [0.629761, 7.741264, 10.023437], [6.95271, 2.33905, 9.601147], [0.629761, 4.428788, 8.945255], [6.95271, 6.461857, 8.199358], [0.629761, 1.106497, 7.755652], [6.95271, 3.153552, 7.26111], [1.894351, 4.921206, 5.681647], [0.629761, 6.985206, 6.134146], [0.629761, 2.74755, 5.157038], [0.629761, 9.375625, 15.15162], [1.894351, 3.921961, 15.783178], [0.629761, 6.052104, 16.300645], [1.894351, 8.132839, 16.919518], [0.629761, 2.650113, 17.546011], [1.894351, 4.77967, 18.116128], [0.629761, 6.873918, 18.711357], [1.894351, 8.972831, 19.317715], [3.15894, 1.107482, 0.306869], [4.42353, 3.206395, 0.913228], [3.15894, 5.300643, 1.508456], [4.42353, 7.430201, 2.078573], [3.15894, 1.947474, 2.705067], [4.42353, 4.02821, 3.323939], [3.15894, 6.158352, 3.841406], [4.42353, 0.704688, 4.472964], [1.894351, 7.332763, 14.467547], [1.894351, 3.095107, 13.490438], [0.629761, 5.159107, 13.942937], [3.15894, 6.926762, 12.363475], [1.894351, 8.973816, 11.868933], [3.15894, 3.618457, 11.425226], [1.894351, 5.651525, 10.679329], [3.15894, 7.741264, 10.023437], [1.894351, 2.33905, 9.601147], [3.15894, 4.428788, 8.945255], [1.894351, 6.461857, 8.199358], [3.15894, 1.106497, 7.755652], [1.894351, 3.153552, 7.26111], [4.42353, 4.921206, 5.681647], [3.15894, 6.985206, 6.134146], [3.15894, 2.74755, 5.157038], [3.15894, 9.375625, 15.15162], [4.42353, 3.921961, 15.783178], [3.15894, 6.052104, 16.300645], [4.42353, 8.132839, 16.919518], [3.15894, 2.650113, 17.546011], [4.42353, 4.77967, 18.116128], [3.15894, 6.873918, 18.711357], [4.42353, 8.972831, 19.317715], [5.68812, 1.107482, 0.306869], [6.95271, 3.206395, 0.913228], [5.68812, 5.300643, 1.508456], [6.95271, 7.430201, 2.078573], [5.68812, 1.947474, 2.705067], [6.95271, 4.02821, 3.323939], [5.68812, 6.158352, 3.841406], [6.95271, 0.704688, 4.472964], [4.42353, 7.332763, 14.467547], [4.42353, 3.095107, 13.490438], [3.15894, 5.159107, 13.942937], [5.68812, 6.926762, 12.363475], [4.42353, 8.973816, 11.868933], [5.68812, 3.618457, 11.425226], [4.42353, 5.651525, 10.679329], [5.68812, 7.741264, 10.023437], [4.42353, 2.33905, 9.601147], [5.68812, 4.428788, 8.945255], [4.42353, 6.461857, 8.199358], [5.68812, 1.106497, 7.755652], [4.42353, 3.153552, 7.26111], [6.95271, 4.921206, 5.681647], [5.68812, 6.985206, 6.134146], [5.68812, 2.74755, 5.157038]]}}, {"cell": "Σ9(221) tilt boundary with one Pt", "site": "in place of one Cu, 0.1 Å from site 5, with like sites only 2.53 Å apart, 12 neighbours at 2.54–2.96 Å and the next at 3.42", "energy_from_the_grain_eV": -0.136, "k_mesh": [4, 4, 2], "energy_eV": -642498.6781052444, "stress_GPa": [[0.294, -0.0, -0.0], [-0.0, -0.7737, -0.2518], [-0.0, -0.2518, -0.7899]], "total_site_moment_bohr_magnetons": 0.0, "start_made_by": "relaxation in the learned potential PET-OMat", "start_angstrom": {"symbols": ["Cu", "Cu", "Cu", "Cu", "Cu", "Cu", "Cu", "Cu", "Cu", "Cu", "Cu", "Cu", "Cu", "Cu", "Cu", "Cu", "Cu", "Cu", "Cu", "Cu", "Cu", "Cu", "Cu", "Cu", "Cu", "Cu", "Cu", "Cu", "Cu", "Cu", "Cu", "Cu", "Cu", "Cu", "Cu", "Cu", "Cu", "Cu", "Cu", "Cu", "Cu", "Cu", "Cu", "Cu", "Cu", "Cu", "Cu", "Cu", "Cu", "Cu", "Cu", "Cu", "Cu", "Cu", "Cu", "Cu", "Cu", "Cu", "Cu", "Cu", "Cu", "Cu", "Cu", "Cu", "Cu", "Cu", "Cu", "Cu", "Cu", "Cu", "Cu", "Cu", "Cu", "Cu", "Cu", "Cu", "Cu", "Cu", "Cu", "Cu", "Cu", "Cu", "Cu", "Cu", "Cu", "Cu", "Cu", "Cu", "Cu", "Cu", "Cu", "Cu", "Cu", "Cu", "Cu", "Pt"], "cell": [[7.587539, 0.0, 0.0], [0.0, 7.587539, 0.0], [0.0, 2.402721, 19.598203]], "positions": [[5.689064, 9.369285, 15.155795], [6.953898, 3.919863, 15.77999], [5.689064, 6.039476, 16.30142], [6.954008, 8.121571, 16.922376], [5.689064, 2.640417, 17.539216], [6.953964, 4.766546, 18.111612], [5.689064, 6.857752, 18.70602], [6.954626, 8.955541, 19.30751], [0.629988, 1.091062, 0.299086], [1.895295, 3.188398, 0.909687], [0.630583, 5.275876, 1.506635], [1.895295, 7.411596, 2.068044], [0.634316, 1.930045, 2.693463], [1.895295, 4.003805, 3.330636], [0.635206, 6.141174, 3.832622], [1.895295, 0.685037, 4.453987], [6.953074, 7.323917, 14.49063], [6.953705, 3.092857, 13.50215], [5.689064, 5.162966, 13.92531], [0.630082, 6.977967, 12.391891], [6.952832, 9.002893, 11.858812], [0.631807, 3.650888, 11.451278], [6.953509, 5.696945, 10.724394], [0.629464, 7.766778, 10.025142], [6.955713, 2.36966, 9.615463], [0.634964, 4.47662, 9.00799], [6.952272, 6.48963, 8.203828], [0.632731, 1.140207, 7.751797], [6.97977, 3.236977, 7.324634], [1.895295, 4.923341, 5.671581], [0.63779, 6.994046, 6.141379], [0.663624, 2.717694, 5.196686], [0.630627, 9.369226, 15.156976], [1.895295, 3.920349, 15.781725], [0.631118, 6.040051, 16.303086], [1.895295, 8.123058, 16.9245], [0.631445, 2.640579, 17.542392], [1.895295, 4.76651, 18.115854], [0.631995, 6.858885, 18.709251], [1.895295, 8.95544, 19.317394], [3.160601, 1.091062, 0.299086], [4.422305, 3.188896, 0.901917], [3.160006, 5.275876, 1.506635], [4.42194, 7.402911, 2.058522], [3.156273, 1.930045, 2.693463], [4.417497, 4.009795, 3.312982], [3.155383, 6.141174, 3.832622], [4.401978, 0.648612, 4.433146], [1.895295, 7.324329, 14.491328], [1.895295, 3.092247, 13.504218], [0.631028, 5.162592, 13.927762], [3.160507, 6.977967, 12.391891], [1.895295, 9.003228, 11.859882], [3.158782, 3.650888, 11.451278], [1.895295, 5.697202, 10.728886], [3.161126, 7.766778, 10.025142], [1.895295, 2.366952, 9.613083], [3.155625, 4.47662, 9.00799], [1.895295, 6.489514, 8.211995], [3.157859, 1.140207, 7.751797], [1.895295, 3.215185, 7.307597], [4.413703, 4.950523, 5.674317], [3.1528, 6.994046, 6.141379], [3.126965, 2.717694, 5.196686], [3.159963, 9.369226, 15.156976], [4.42423, 3.919863, 15.77999], [3.159471, 6.040051, 16.303086], [4.42412, 8.121571, 16.922376], [3.159145, 2.640579, 17.542392], [4.424164, 4.766546, 18.111612], [3.158595, 6.858885, 18.709251], [4.423503, 8.955541, 19.30751], [5.689064, 1.089475, 0.29508], [6.955824, 3.188896, 0.901917], [5.689064, 5.279454, 1.495285], [6.956189, 7.402911, 2.058522], [5.689064, 1.917713, 2.668077], [6.960632, 4.009795, 3.312982], [5.689064, 6.138485, 3.827151], [6.97615, 0.648612, 4.433146], [4.425054, 7.323917, 14.49063], [4.424424, 3.092857, 13.50215], [3.159562, 5.162592, 13.927762], [5.689064, 6.978002, 12.387338], [4.425297, 9.002893, 11.858812], [5.689064, 3.651172, 11.450059], [4.424619, 5.696945, 10.724394], [5.689064, 7.771979, 10.011354], [4.422416, 2.36966, 9.615463], [5.689064, 4.476541, 9.00565], [4.425856, 6.48963, 8.203828], [5.689064, 1.164094, 7.733019], [4.398359, 3.236977, 7.324634], [6.964425, 4.950523, 5.674317], [5.689064, 7.007733, 6.133474], [5.689064, 2.696709, 5.204737]]}, "relaxed_by_dft_angstrom": {"symbols": ["Cu", "Cu", "Cu", "Cu", "Cu", "Cu", "Cu", "Cu", "Cu", "Cu", "Cu", "Cu", "Cu", "Cu", "Cu", "Cu", "Cu", "Cu", "Cu", "Cu", "Cu", "Cu", "Cu", "Cu", "Cu", "Cu", "Cu", "Cu", "Cu", "Cu", "Cu", "Cu", "Cu", "Cu", "Cu", "Cu", "Cu", "Cu", "Cu", "Cu", "Cu", "Cu", "Cu", "Cu", "Cu", "Cu", "Cu", "Cu", "Cu", "Cu", "Cu", "Cu", "Cu", "Cu", "Cu", "Cu", "Cu", "Cu", "Cu", "Cu", "Cu", "Cu", "Cu", "Cu", "Cu", "Cu", "Cu", "Cu", "Cu", "Cu", "Cu", "Cu", "Cu", "Cu", "Cu", "Cu", "Cu", "Cu", "Cu", "Cu", "Cu", "Cu", "Cu", "Cu", "Cu", "Cu", "Cu", "Cu", "Cu", "Cu", "Cu", "Cu", "Cu", "Cu", "Cu", "Pt"], "cell": [[7.587539, 0.0, 0.0], [0.0, 7.587539, 0.0], [0.0, 2.402721, 19.598203]], "positions": [[5.689064, 9.372895, 15.152915], [6.954189, 3.918729, 15.779203], [5.689064, 6.038022, 16.307275], [6.954669, 8.125763, 16.922635], [5.689064, 2.640325, 17.536191], [6.954066, 4.766558, 18.115728], [5.689064, 6.858536, 18.704236], [6.954411, 8.957687, 19.308278], [0.630199, 1.088078, 0.3021], [1.895295, 3.186301, 0.914586], [0.632024, 5.275926, 1.502087], [1.895295, 7.410677, 2.073314], [0.632819, 1.92399, 2.696993], [1.895295, 4.001895, 3.324629], [0.635487, 6.138399, 3.833072], [1.895295, 0.678968, 4.45894], [6.952776, 7.318781, 14.501507], [6.954587, 3.101483, 13.497442], [5.689064, 5.167213, 13.937124], [0.629913, 6.982548, 12.395299], [6.951997, 9.009092, 11.854223], [0.631452, 3.650689, 11.438912], [6.953228, 5.699842, 10.72209], [0.629593, 7.773966, 10.033357], [6.955575, 2.370064, 9.608105], [0.634844, 4.479413, 9.003445], [6.952554, 6.499786, 8.219691], [0.633995, 1.137259, 7.758293], [6.983079, 3.233461, 7.322673], [1.895295, 4.918441, 5.658924], [0.637844, 6.984026, 6.148277], [0.665416, 2.721915, 5.181398], [0.630536, 9.372862, 15.15504], [1.895295, 3.920188, 15.780665], [0.631364, 6.037942, 16.309834], [1.895295, 8.127601, 16.924084], [0.63175, 2.642414, 17.540611], [1.895295, 4.766642, 18.122165], [0.632183, 6.860642, 18.708464], [1.895295, 8.958172, 19.317027], [3.160391, 1.088078, 0.3021], [4.421782, 3.186698, 0.904307], [3.158565, 5.275926, 1.502087], [4.422441, 7.399841, 2.061567], [3.157771, 1.92399, 2.696993], [4.418249, 4.009929, 3.303323], [3.155102, 6.138399, 3.833072], [4.403391, 0.636824, 4.434456], [1.895295, 7.319703, 14.502265], [1.895295, 3.101639, 13.499992], [0.63092, 5.168526, 13.938588], [3.160677, 6.982548, 12.395299], [1.895295, 9.010821, 11.854606], [3.159138, 3.650689, 11.438912], [1.895295, 5.700785, 10.726266], [3.160996, 7.773966, 10.033357], [1.895295, 2.370635, 9.605435], [3.155745, 4.479413, 9.003445], [1.895295, 6.500179, 8.226716], [3.156594, 1.137259, 7.758293], [1.895295, 3.211173, 7.299087], [4.410078, 4.942695, 5.662251], [3.152746, 6.984026, 6.148277], [3.125173, 2.721915, 5.181398], [3.160054, 9.372862, 15.15504], [4.423939, 3.918729, 15.779203], [3.159226, 6.037942, 16.309834], [4.423459, 8.125763, 16.922635], [3.158839, 2.642414, 17.540611], [4.424063, 4.766558, 18.115728], [3.158406, 6.860642, 18.708464], [4.423717, 8.957687, 19.308278], [5.689064, 1.086517, 0.292631], [6.956347, 3.186698, 0.904307], [5.689064, 5.277539, 1.491024], [6.955687, 7.399841, 2.061567], [5.689064, 1.911057, 2.663521], [6.95988, 4.009929, 3.303323], [5.689064, 6.13479, 3.82892], [6.974738, 0.636824, 4.434456], [4.425353, 7.318781, 14.501507], [4.423541, 3.101483, 13.497442], [3.159669, 5.168526, 13.938588], [5.689064, 6.981143, 12.39062], [4.426131, 9.009092, 11.854223], [5.689064, 3.648219, 11.438097], [4.424901, 5.699842, 10.72209], [5.689064, 7.777864, 10.016803], [4.422553, 2.370064, 9.608105], [5.689064, 4.477438, 9.003246], [4.425575, 6.499786, 8.219691], [5.689064, 1.160442, 7.732378], [4.395049, 3.233461, 7.322673], [6.96805, 4.942695, 5.662251], [5.689064, 6.990902, 6.139929], [5.689064, 2.690724, 5.198712]]}}, {"cell": "Σ9(221) tilt boundary with one Pt", "site": "in place of one Cu, 0.0 Å from site 11, with like sites only 2.51 Å apart, 12 neighbours at 2.56–2.61 Å and the next at 3.55", "energy_from_the_grain_eV": -0.003, "k_mesh": [4, 4, 2], "energy_eV": -642498.5479398556, "stress_GPa": [[0.1412, -0.0, -0.0], [-0.0, -1.1372, -0.1458], [-0.0, -0.1458, -0.6608]], "total_site_moment_bohr_magnetons": 0.0, "start_made_by": "relaxation in the learned potential PET-OMat", "start_angstrom": {"symbols": ["Cu", "Cu", "Cu", "Cu", "Cu", "Cu", "Cu", "Cu", "Cu", "Cu", "Cu", "Cu", "Cu", "Cu", "Cu", "Cu", "Cu", "Cu", "Cu", "Cu", "Cu", "Cu", "Cu", "Cu", "Cu", "Cu", "Cu", "Cu", "Cu", "Cu", "Cu", "Cu", "Cu", "Cu", "Cu", "Cu", "Cu", "Cu", "Cu", "Cu", "Cu", "Cu", "Cu", "Cu", "Cu", "Cu", "Cu", "Cu", "Cu", "Cu", "Cu", "Cu", "Cu", "Cu", "Cu", "Cu", "Cu", "Cu", "Cu", "Cu", "Cu", "Cu", "Cu", "Cu", "Cu", "Cu", "Cu", "Cu", "Cu", "Cu", "Cu", "Cu", "Cu", "Cu", "Cu", "Cu", "Pt", "Cu", "Cu", "Cu", "Cu", "Cu", "Cu", "Cu", "Cu", "Cu", "Cu", "Cu", "Cu", "Cu", "Cu", "Cu", "Cu", "Cu", "Cu", "Cu"], "cell": [[7.587539, 0.0, 0.0], [0.0, 7.587539, 0.0], [0.0, 2.402721, 19.598203]], "positions": [[5.689064, 9.381044, 15.142908], [6.95409, 3.928003, 15.77647], [5.689064, 6.055085, 16.292], [6.954346, 8.136132, 16.908924], [5.689064, 2.649561, 17.532676], [6.957052, 4.782263, 18.102332], [5.689064, 6.878553, 18.69412], [6.956091, 8.967414, 19.306014], [0.634363, 1.105423, 0.303535], [1.895295, 3.210571, 0.907114], [0.636081, 5.305997, 1.504407], [1.895295, 7.428381, 2.083494], [0.663882, 1.946722, 2.716453], [1.895295, 4.036341, 3.329293], [0.635773, 6.162106, 3.856918], [1.895295, 0.70158, 4.504672], [6.954238, 7.338191, 14.468504], [6.95429, 3.105811, 13.490134], [5.689064, 5.166752, 13.936574], [0.630912, 6.941392, 12.37052], [6.953536, 8.982978, 11.876907], [0.631286, 3.624181, 11.429767], [6.954161, 5.659882, 10.696045], [0.630789, 7.751191, 10.034468], [6.953828, 2.343533, 9.610452], [0.630848, 4.435735, 8.962451], [6.954475, 6.469093, 8.225094], [0.629451, 1.111221, 7.761085], [6.954985, 3.163253, 7.280516], [1.895295, 4.915107, 5.687995], [0.636464, 6.968651, 6.163137], [0.635328, 2.753857, 5.173412], [0.630594, 9.382785, 15.147609], [1.895295, 3.927464, 15.783218], [0.632899, 6.056662, 16.295542], [1.895295, 8.13961, 16.915573], [0.629369, 2.653058, 17.541042], [1.895295, 4.781438, 18.114553], [0.633607, 6.878447, 18.701116], [1.895295, 8.977521, 19.313738], [3.156227, 1.105423, 0.303535], [4.406309, 3.224179, 0.878669], [3.154508, 5.305997, 1.504407], [4.406724, 7.395661, 2.073049], [3.126707, 1.946722, 2.716453], [4.403953, 4.069105, 3.334148], [3.154817, 6.162106, 3.856918], [4.404682, 0.685167, 4.52957], [1.895295, 7.341001, 14.469366], [1.895295, 3.10546, 13.492699], [0.631518, 5.167427, 13.939229], [3.159677, 6.941392, 12.37052], [1.895295, 8.984293, 11.875418], [3.159303, 3.624181, 11.429767], [1.895295, 5.659227, 10.698045], [3.1598, 7.751191, 10.034468], [1.895295, 2.343363, 9.607278], [3.159742, 4.435735, 8.962451], [1.895295, 6.466492, 8.227865], [3.161139, 1.111221, 7.761085], [1.895295, 3.16067, 7.277304], [4.422868, 4.920434, 5.694846], [3.154125, 6.968651, 6.163137], [3.155261, 2.753857, 5.173412], [3.159996, 9.382785, 15.147609], [4.424039, 3.928003, 15.77647], [3.15769, 6.056662, 16.295542], [4.423782, 8.136132, 16.908924], [3.16122, 2.653058, 17.541042], [4.421076, 4.782263, 18.102332], [3.156983, 6.878447, 18.701116], [4.422038, 8.967414, 19.306014], [5.689064, 1.093866, 0.267012], [6.97182, 3.224179, 0.878669], [5.689064, 5.299663, 1.501577], [6.971404, 7.395661, 2.073049], [5.689064, 1.945637, 2.712121], [6.974175, 4.069105, 3.334148], [5.689064, 6.164157, 3.85622], [6.973447, 0.685167, 4.52957], [4.423891, 7.338191, 14.468504], [4.423839, 3.105811, 13.490134], [3.159072, 5.167427, 13.939229], [5.689064, 6.941203, 12.369801], [4.424592, 8.982978, 11.876907], [5.689064, 3.624456, 11.429323], [4.423968, 5.659882, 10.696045], [5.689064, 7.75095, 10.034394], [4.4243, 2.343533, 9.610452], [5.689064, 4.437176, 8.962365], [4.423653, 6.469093, 8.225094], [5.689064, 1.112509, 7.762912], [4.423143, 3.163253, 7.280516], [6.95526, 4.920434, 5.694846], [5.689064, 6.966576, 6.164853], [5.689064, 2.751476, 5.197615]]}, "relaxed_by_dft_angstrom": {"symbols": ["Cu", "Cu", "Cu", "Cu", "Cu", "Cu", "Cu", "Cu", "Cu", "Cu", "Cu", "Cu", "Cu", "Cu", "Cu", "Cu", "Cu", "Cu", "Cu", "Cu", "Cu", "Cu", "Cu", "Cu", "Cu", "Cu", "Cu", "Cu", "Cu", "Cu", "Cu", "Cu", "Cu", "Cu", "Cu", "Cu", "Cu", "Cu", "Cu", "Cu", "Cu", "Cu", "Cu", "Cu", "Cu", "Cu", "Cu", "Cu", "Cu", "Cu", "Cu", "Cu", "Cu", "Cu", "Cu", "Cu", "Cu", "Cu", "Cu", "Cu", "Cu", "Cu", "Cu", "Cu", "Cu", "Cu", "Cu", "Cu", "Cu", "Cu", "Cu", "Cu", "Cu", "Cu", "Cu", "Cu", "Pt", "Cu", "Cu", "Cu", "Cu", "Cu", "Cu", "Cu", "Cu", "Cu", "Cu", "Cu", "Cu", "Cu", "Cu", "Cu", "Cu", "Cu", "Cu", "Cu"], "cell": [[7.587539, 0.0, 0.0], [0.0, 7.587539, 0.0], [0.0, 2.402721, 19.598203]], "positions": [[5.689064, 9.385601, 15.141463], [6.954287, 3.927858, 15.776898], [5.689064, 6.054143, 16.299537], [6.953623, 8.14125, 16.91101], [5.689064, 2.651485, 17.529394], [6.957466, 4.782054, 18.10766], [5.689064, 6.877737, 18.694655], [6.955502, 8.968493, 19.307603], [0.633322, 1.103082, 0.304981], [1.895295, 3.206094, 0.910342], [0.636893, 5.302211, 1.500427], [1.895295, 7.426453, 2.085596], [0.664969, 1.940597, 2.716095], [1.895295, 4.036163, 3.323125], [0.635777, 6.163117, 3.856165], [1.895295, 0.696693, 4.507642], [6.95472, 7.335123, 14.480812], [6.954304, 3.114661, 13.486341], [5.689064, 5.172314, 13.949523], [0.631603, 6.944669, 12.375215], [6.954042, 8.988391, 11.872085], [0.631293, 3.621095, 11.417962], [6.954539, 5.662403, 10.694727], [0.63126, 7.754902, 10.039737], [6.953348, 2.343364, 9.603829], [0.630308, 4.434716, 8.960986], [6.953922, 6.475337, 8.237664], [0.628597, 1.107058, 7.763], [6.955391, 3.160479, 7.27346], [1.895295, 4.908574, 5.673278], [0.636619, 6.956179, 6.168267], [0.634683, 2.756927, 5.158247], [0.630912, 9.388365, 15.147798], [1.895295, 3.927286, 15.784932], [0.632597, 6.056066, 16.303033], [1.895295, 8.144142, 16.915837], [0.629819, 2.653969, 17.541526], [1.895295, 4.782345, 18.12069], [0.634416, 6.880652, 18.700395], [1.895295, 8.980222, 19.31614], [3.157268, 1.103082, 0.304981], [4.406157, 3.222153, 0.879587], [3.153697, 5.302211, 1.500427], [4.405027, 7.390713, 2.073781], [3.125621, 1.940597, 2.716095], [4.404516, 4.071223, 3.326096], [3.154813, 6.163117, 3.856165], [4.403678, 0.679396, 4.534626], [1.895295, 7.337983, 14.481015], [1.895295, 3.113906, 13.488712], [0.632388, 5.172546, 13.952518], [3.158987, 6.944669, 12.375215], [1.895295, 8.990203, 11.86871], [3.159297, 3.621095, 11.417962], [1.895295, 5.660369, 10.696974], [3.159329, 7.754902, 10.039737], [1.895295, 2.342614, 9.598409], [3.160282, 4.434716, 8.960986], [1.895295, 6.470602, 8.239976], [3.161993, 1.107058, 7.763], [1.895295, 3.157661, 7.269624], [4.42466, 4.915648, 5.679824], [3.15397, 6.956179, 6.168267], [3.155906, 2.756927, 5.158247], [3.159677, 9.388365, 15.147798], [4.423841, 3.927858, 15.776898], [3.157993, 6.056066, 16.303033], [4.424506, 8.14125, 16.91101], [3.160771, 2.653969, 17.541526], [4.420662, 4.782054, 18.10766], [3.156173, 6.880652, 18.700395], [4.422626, 8.968493, 19.307603], [5.689064, 1.089944, 0.264554], [6.971972, 3.222153, 0.879587], [5.689064, 5.298006, 1.497722], [6.973101, 7.390713, 2.073781], [5.689064, 1.936013, 2.710756], [6.973612, 4.071223, 3.326096], [5.689064, 6.16699, 3.854327], [6.97445, 0.679396, 4.534626], [4.423408, 7.335123, 14.480812], [4.423824, 3.114661, 13.486341], [3.158201, 5.172546, 13.952518], [5.689064, 6.944486, 12.375509], [4.424086, 8.988391, 11.872085], [5.689064, 3.623547, 11.418291], [4.423589, 5.662403, 10.694727], [5.689064, 7.754429, 10.041717], [4.424781, 2.343364, 9.603829], [5.689064, 4.436872, 8.961406], [4.424207, 6.475337, 8.237664], [5.689064, 1.109605, 7.768793], [4.422738, 3.160479, 7.27346], [6.953469, 4.915648, 5.679824], [5.689064, 6.960184, 6.169941], [5.689064, 2.757032, 5.185525]]}}, {"cell": "Σ9(221) tilt boundary with one Pt", "site": "in place of one Cu, 0.0 Å from site 7, with like sites only 2.47 Å apart, 11 neighbours at 2.52–2.63 Å and the next at 3.48", "energy_from_the_grain_eV": 0.038, "k_mesh": [4, 4, 2], "energy_eV": -642498.5072929683, "stress_GPa": [[0.1351, -0.0, -0.0], [-0.0, -1.1214, -0.0975], [-0.0, -0.0975, -0.62]], "total_site_moment_bohr_magnetons": 0.0, "start_made_by": "relaxation in the learned potential PET-OMat", "start_angstrom": {"symbols": ["Cu", "Cu", "Cu", "Cu", "Cu", "Cu", "Cu", "Cu", "Cu", "Cu", "Cu", "Cu", "Cu", "Cu", "Cu", "Cu", "Cu", "Cu", "Cu", "Cu", "Cu", "Cu", "Cu", "Cu", "Cu", "Cu", "Cu", "Cu", "Cu", "Cu", "Cu", "Cu", "Cu", "Cu", "Cu", "Cu", "Cu", "Cu", "Cu", "Cu", "Cu", "Cu", "Cu", "Cu", "Cu", "Cu", "Cu", "Cu", "Cu", "Cu", "Cu", "Cu", "Cu", "Cu", "Cu", "Cu", "Cu", "Pt", "Cu", "Cu", "Cu", "Cu", "Cu", "Cu", "Cu", "Cu", "Cu", "Cu", "Cu", "Cu", "Cu", "Cu", "Cu", "Cu", "Cu", "Cu", "Cu", "Cu", "Cu", "Cu", "Cu", "Cu", "Cu", "Cu", "Cu", "Cu", "Cu", "Cu", "Cu", "Cu", "Cu", "Cu", "Cu", "Cu", "Cu", "Cu"], "cell": [[7.587539, 0.0, 0.0], [0.0, 7.587539, 0.0], [0.0, 2.402721, 19.598203]], "positions": [[5.688127, 9.385032, 15.155381], [6.953654, 3.928782, 15.788212], [5.689115, 6.053344, 16.314526], [6.953654, 8.139604, 16.928582], [5.689547, 2.654808, 17.549151], [6.953654, 4.780784, 18.122196], [5.688899, 6.876194, 18.715823], [6.953654, 8.975017, 19.31961], [0.630493, 1.107337, 0.30911], [1.895469, 3.206065, 0.913624], [0.631395, 5.301128, 1.505813], [1.895385, 7.428621, 2.078923], [0.630535, 1.94448, 2.700766], [1.895927, 4.027744, 3.315521], [0.631175, 6.154481, 3.8381], [1.895185, 0.700788, 4.472624], [6.953654, 7.337846, 14.500252], [6.953654, 3.109179, 13.498461], [5.688245, 5.16994, 13.94999], [0.62261, 6.961869, 12.399192], [6.953654, 8.99627, 11.872685], [0.625463, 3.616265, 11.429193], [6.953654, 5.662034, 10.71529], [0.624924, 7.750034, 10.046809], [6.953654, 2.344407, 9.597347], [0.602634, 4.443464, 8.948192], [6.953654, 6.478292, 8.209018], [0.622481, 1.094256, 7.757047], [6.953654, 3.140724, 7.249115], [1.896598, 4.917724, 5.670132], [0.627678, 6.978198, 6.128423], [0.625242, 2.743902, 5.134893], [0.631642, 9.385032, 15.155381], [1.895197, 3.928371, 15.790354], [0.630654, 6.053344, 16.314526], [1.894787, 8.138685, 16.927344], [0.630222, 2.654808, 17.549151], [1.895423, 4.780871, 18.12365], [0.63087, 6.876194, 18.715823], [1.895349, 8.975565, 19.318689], [3.159885, 1.107283, 0.309158], [4.4243, 3.206065, 0.913624], [3.159885, 5.302299, 1.506358], [4.424384, 7.428621, 2.078923], [3.159885, 1.943845, 2.702113], [4.423842, 4.027744, 3.315521], [3.159885, 6.157062, 3.840067], [4.424584, 0.700788, 4.472624], [1.894102, 7.335689, 14.496778], [1.897819, 3.111265, 13.497], [0.631524, 5.16994, 13.94999], [3.159885, 6.964883, 12.403161], [1.893787, 8.989573, 11.88331], [3.159885, 3.61627, 11.430508], [1.873783, 5.680159, 10.753557], [3.159885, 7.746621, 10.049464], [1.875865, 2.306042, 9.60145], [3.159885, 4.449693, 8.934299], [1.875739, 6.518849, 8.20854], [3.159885, 1.103606, 7.75587], [1.865989, 3.121919, 7.222621], [4.423171, 4.917724, 5.670132], [3.159885, 6.980891, 6.134032], [3.159885, 2.746527, 5.138813], [3.159885, 9.382883, 15.156308], [4.424572, 3.928371, 15.790354], [3.159885, 6.053758, 16.315279], [4.424982, 8.138685, 16.927344], [3.159885, 2.654403, 17.548883], [4.424346, 4.780871, 18.12365], [3.159885, 6.876483, 18.716023], [4.42442, 8.975565, 19.318689], [5.689276, 1.107337, 0.30911], [6.953654, 3.206282, 0.912249], [5.688374, 5.301128, 1.505813], [6.953654, 7.426647, 2.07728], [5.689235, 1.94448, 2.700766], [6.953654, 4.02862, 3.31353], [5.688594, 6.154481, 3.8381], [6.953654, 0.696458, 4.462856], [4.425667, 7.335689, 14.496778], [4.42195, 3.111265, 13.497], [3.159885, 5.171428, 13.953725], [5.697159, 6.961869, 12.399192], [4.425982, 8.989573, 11.88331], [5.694306, 3.616265, 11.429193], [4.445987, 5.680159, 10.753557], [5.694845, 7.750034, 10.046809], [4.443904, 2.306042, 9.60145], [5.717135, 4.443464, 8.948192], [4.44403, 6.518849, 8.20854], [5.697288, 1.094256, 7.757047], [4.45378, 3.121919, 7.222621], [6.953654, 4.914881, 5.675022], [5.692091, 6.978198, 6.128423], [5.694528, 2.743902, 5.134893]]}, "relaxed_by_dft_angstrom": {"symbols": ["Cu", "Cu", "Cu", "Cu", "Cu", "Cu", "Cu", "Cu", "Cu", "Cu", "Cu", "Cu", "Cu", "Cu", "Cu", "Cu", "Cu", "Cu", "Cu", "Cu", "Cu", "Cu", "Cu", "Cu", "Cu", "Cu", "Cu", "Cu", "Cu", "Cu", "Cu", "Cu", "Cu", "Cu", "Cu", "Cu", "Cu", "Cu", "Cu", "Cu", "Cu", "Cu", "Cu", "Cu", "Cu", "Cu", "Cu", "Cu", "Cu", "Cu", "Cu", "Cu", "Cu", "Cu", "Cu", "Cu", "Cu", "Pt", "Cu", "Cu", "Cu", "Cu", "Cu", "Cu", "Cu", "Cu", "Cu", "Cu", "Cu", "Cu", "Cu", "Cu", "Cu", "Cu", "Cu", "Cu", "Cu", "Cu", "Cu", "Cu", "Cu", "Cu", "Cu", "Cu", "Cu", "Cu", "Cu", "Cu", "Cu", "Cu", "Cu", "Cu", "Cu", "Cu", "Cu", "Cu"], "cell": [[7.587539, 0.0, 0.0], [0.0, 7.587539, 0.0], [0.0, 2.402721, 19.598203]], "positions": [[5.688127, 9.385032, 15.155381], [6.953654, 3.928782, 15.788212], [5.689115, 6.053344, 16.314526], [6.953654, 8.139604, 16.928582], [5.689547, 2.654808, 17.549151], [6.953654, 4.780784, 18.122196], [5.688899, 6.876194, 18.715823], [6.953654, 8.975017, 19.31961], [0.630493, 1.107337, 0.30911], [1.895469, 3.206065, 0.913624], [0.631395, 5.301128, 1.505813], [1.895385, 7.428621, 2.078923], [0.630535, 1.94448, 2.700766], [1.895927, 4.027744, 3.315521], [0.631175, 6.154481, 3.8381], [1.895185, 0.700788, 4.472624], [6.953654, 7.337846, 14.500252], [6.953654, 3.109179, 13.498461], [5.688245, 5.16994, 13.94999], [0.62261, 6.961869, 12.399192], [6.953654, 8.99627, 11.872685], [0.625463, 3.616265, 11.429193], [6.953654, 5.662034, 10.71529], [0.624924, 7.750034, 10.046809], [6.953654, 2.344407, 9.597347], [0.602634, 4.443464, 8.948192], [6.953654, 6.478292, 8.209018], [0.622481, 1.094256, 7.757047], [6.953654, 3.140724, 7.249115], [1.896598, 4.917724, 5.670132], [0.627678, 6.978198, 6.128423], [0.625242, 2.743902, 5.134893], [0.631642, 9.385032, 15.155381], [1.895197, 3.928371, 15.790354], [0.630654, 6.053344, 16.314526], [1.894787, 8.138685, 16.927344], [0.630222, 2.654808, 17.549151], [1.895423, 4.780871, 18.12365], [0.63087, 6.876194, 18.715823], [1.895349, 8.975565, 19.318689], [3.159885, 1.107283, 0.309158], [4.4243, 3.206065, 0.913624], [3.159885, 5.302299, 1.506358], [4.424384, 7.428621, 2.078923], [3.159885, 1.943845, 2.702113], [4.423842, 4.027744, 3.315521], [3.159885, 6.157062, 3.840067], [4.424584, 0.700788, 4.472624], [1.894102, 7.335689, 14.496778], [1.897819, 3.111265, 13.497], [0.631524, 5.16994, 13.94999], [3.159885, 6.964883, 12.403161], [1.893787, 8.989573, 11.88331], [3.159885, 3.61627, 11.430508], [1.873783, 5.680159, 10.753557], [3.159885, 7.746621, 10.049464], [1.875865, 2.306042, 9.60145], [3.159885, 4.449693, 8.934299], [1.875739, 6.518849, 8.20854], [3.159885, 1.103606, 7.75587], [1.865989, 3.121919, 7.222621], [4.423171, 4.917724, 5.670132], [3.159885, 6.980891, 6.134032], [3.159885, 2.746527, 5.138813], [3.159885, 9.382883, 15.156308], [4.424572, 3.928371, 15.790354], [3.159885, 6.053758, 16.315279], [4.424982, 8.138685, 16.927344], [3.159885, 2.654403, 17.548883], [4.424346, 4.780871, 18.12365], [3.159885, 6.876483, 18.716023], [4.42442, 8.975565, 19.318689], [5.689276, 1.107337, 0.30911], [6.953654, 3.206282, 0.912249], [5.688374, 5.301128, 1.505813], [6.953654, 7.426647, 2.07728], [5.689235, 1.94448, 2.700766], [6.953654, 4.02862, 3.31353], [5.688594, 6.154481, 3.8381], [6.953654, 0.696458, 4.462856], [4.425667, 7.335689, 14.496778], [4.42195, 3.111265, 13.497], [3.159885, 5.171428, 13.953725], [5.697159, 6.961869, 12.399192], [4.425982, 8.989573, 11.88331], [5.694306, 3.616265, 11.429193], [4.445987, 5.680159, 10.753557], [5.694845, 7.750034, 10.046809], [4.443904, 2.306042, 9.60145], [5.717135, 4.443464, 8.948192], [4.44403, 6.518849, 8.20854], [5.697288, 1.094256, 7.757047], [4.45378, 3.121919, 7.222621], [6.953654, 4.914881, 5.675022], [5.692091, 6.978198, 6.128423], [5.694528, 2.743902, 5.134893]]}}, {"cell": "clean Σ5(100) twist boundary", "dft_version": "0.2.0", "k_mesh": [4, 4, 2], "energy_eV": -663116.5369925527, "stress_GPa": [[1.9178, -0.0, -0.0], [-0.0, 1.9178, -0.0], [-0.0, -0.0, 0.3681]], "total_site_moment_bohr_magnetons": 0.0, "start_made_by": "relaxation in the learned potential PET-OMat", "start_angstrom": {"symbols": ["Cu", "Cu", "Cu", "Cu", "Cu", "Cu", "Cu", "Cu", "Cu", "Cu", "Cu", "Cu", "Cu", "Cu", "Cu", "Cu", "Cu", "Cu", "Cu", "Cu", "Cu", "Cu", "Cu", "Cu", "Cu", "Cu", "Cu", "Cu", "Cu", "Cu", "Cu", "Cu", "Cu", "Cu", "Cu", "Cu", "Cu", "Cu", "Cu", "Cu", "Cu", "Cu", "Cu", "Cu", "Cu", "Cu", "Cu", "Cu", "Cu", "Cu", "Cu", "Cu", "Cu", "Cu", "Cu", "Cu", "Cu", "Cu", "Cu", "Cu", "Cu", "Cu", "Cu", "Cu", "Cu", "Cu", "Cu", "Cu", "Cu", "Cu", "Cu", "Cu", "Cu", "Cu", "Cu", "Cu", "Cu", "Cu", "Cu", "Cu", "Cu", "Cu", "Cu", "Cu", "Cu", "Cu", "Cu", "Cu", "Cu", "Cu", "Cu", "Cu", "Cu", "Cu", "Cu", "Cu", "Cu", "Cu", "Cu", "Cu"], "cell": [[7.587539, -2.52918, 0.0], [2.52918, 7.587539, 0.0], [0.0, 0.0, 18.470154]], "positions": [[7.261656, 2.404228, 14.941692], [2.287667, 2.34322, 14.941692], [2.275986, 4.945088, 14.718425], [9.851844, 5.017777, 14.941692], [7.407034, -0.10159, 14.941692], [8.618643, 3.662441, 16.676034], [3.520868, 3.698556, 16.676034], [6.051698, 1.131611, 16.676034], [1.011396, 1.151319, 16.74681], [8.616992, 1.171027, 16.676034], [9.851674, 4.936952, 0.010568], [7.326209, -0.10142, 0.010568], [7.342481, 2.404058, 0.010568], [2.287837, 2.424045, 0.010568], [2.275986, 4.945088, 0.010568], [1.011396, 1.151319, 1.74448], [8.616992, 1.171027, 1.815255], [8.618643, 3.662441, 1.815255], [3.520868, 3.698556, 1.815255], [6.051698, 1.131611, 1.815255], [2.287667, 2.34322, 3.549598], [2.275986, 4.945088, 3.772865], [4.793484, 2.488598, 3.549598], [7.407034, -0.10159, 3.549598], [7.261656, 2.404228, 3.549598], [8.144241, 2.110033, 12.784675], [2.581862, 3.225805, 12.784675], [9.557648, 4.135192, 12.784675], [6.524449, 0.192605, 12.784675], [1.011396, 1.151319, 13.007942], [2.275986, 4.945088, 10.979556], [4.32593, 3.430202, 11.050332], [6.320052, 1.936674, 11.050332], [8.348638, 0.365964, 11.050332], [7.81358, 3.930795, 11.050332], [6.58921, 0.144246, 9.245645], [1.011396, 1.151319, 9.245645], [8.07948, 2.158392, 9.245645], [2.533503, 3.161043, 9.245645], [9.606008, 4.199954, 9.245645], [8.348638, 0.365964, 7.440958], [2.755221, 1.401616, 7.440958], [2.275986, 4.945088, 7.511734], [4.32593, 3.430202, 7.440958], [6.320052, 1.936674, 7.440958], [2.581862, 3.225805, 5.706615], [9.557648, 4.135192, 5.706615], [6.524449, 0.192605, 5.706615], [1.011396, 1.151319, 5.483348], [8.144241, 2.110033, 5.706615], [2.203297, -0.124952, 14.941692], [7.346026, 4.872399, 14.941692], [4.805165, -0.113271, 14.718425], [4.793484, 2.488598, 14.941692], [4.877854, 4.956769, 14.941692], [3.560284, 1.133261, 16.676034], [6.050047, -1.359803, 16.676034], [3.522518, 6.18997, 16.676034], [6.069755, 3.680498, 16.74681], [6.087813, 6.229386, 16.676034], [4.793315, 2.407773, 0.010568], [4.797029, 4.956939, 0.010568], [2.284122, -0.125121, 0.010568], [7.346196, 4.953224, 0.010568], [4.805165, -0.113271, 0.010568], [6.069755, 3.680498, 1.74448], [6.087813, 6.229386, 1.815255], [3.560284, 1.133261, 1.815255], [6.050047, -1.359803, 1.815255], [3.522518, 6.18997, 1.815255], [7.346026, 4.872399, 3.549598], [4.805165, -0.113271, 3.772865], [9.851844, 5.017777, 3.549598], [4.877854, 4.956769, 3.549598], [2.203297, -0.124952, 3.549598], [3.085882, -0.419147, 12.784675], [7.640221, 5.754985, 12.784675], [4.499289, 1.606012, 12.784675], [3.995269, 5.250964, 12.784675], [6.069755, 3.680498, 13.007942], [4.805165, -0.113271, 10.979556], [6.85511, -1.628157, 11.050332], [3.790872, 6.995033, 11.050332], [5.819459, 5.424323, 11.050332], [2.755221, 1.401616, 11.050332], [4.060031, 5.202605, 9.245645], [6.069755, 3.680498, 9.245645], [3.021121, -0.370788, 9.245645], [7.591862, 5.690223, 9.245645], [4.547649, 1.670774, 9.245645], [5.819459, 5.424323, 7.440958], [7.81358, 3.930795, 7.440958], [4.805165, -0.113271, 7.511734], [6.85511, -1.628157, 7.440958], [3.790872, 6.995033, 7.440958], [7.640221, 5.754985, 5.706615], [4.499289, 1.606012, 5.706615], [3.995269, 5.250964, 5.706615], [6.069755, 3.680498, 5.483348], [3.085882, -0.419147, 5.706615]]}, "relaxed_by_dft_angstrom": {"symbols": ["Cu", "Cu", "Cu", "Cu", "Cu", "Cu", "Cu", "Cu", "Cu", "Cu", "Cu", "Cu", "Cu", "Cu", "Cu", "Cu", "Cu", "Cu", "Cu", "Cu", "Cu", "Cu", "Cu", "Cu", "Cu", "Cu", "Cu", "Cu", "Cu", "Cu", "Cu", "Cu", "Cu", "Cu", "Cu", "Cu", "Cu", "Cu", "Cu", "Cu", "Cu", "Cu", "Cu", "Cu", "Cu", "Cu", "Cu", "Cu", "Cu", "Cu", "Cu", "Cu", "Cu", "Cu", "Cu", "Cu", "Cu", "Cu", "Cu", "Cu", "Cu", "Cu", "Cu", "Cu", "Cu", "Cu", "Cu", "Cu", "Cu", "Cu", "Cu", "Cu", "Cu", "Cu", "Cu", "Cu", "Cu", "Cu", "Cu", "Cu", "Cu", "Cu", "Cu", "Cu", "Cu", "Cu", "Cu", "Cu", "Cu", "Cu", "Cu", "Cu", "Cu", "Cu", "Cu", "Cu", "Cu", "Cu", "Cu", "Cu"], "cell": [[7.587539, -2.52918, 0.0], [2.52918, 7.587539, 0.0], [0.0, 0.0, 18.470154]], "positions": [[7.261656, 2.404228, 14.941692], [2.287667, 2.34322, 14.941692], [2.275986, 4.945088, 14.718425], [9.851844, 5.017777, 14.941692], [7.407034, -0.10159, 14.941692], [8.618643, 3.662441, 16.676035], [3.520868, 3.698556, 16.676035], [6.051698, 1.131611, 16.676035], [1.011396, 1.151319, 16.74681], [8.616992, 1.171027, 16.676035], [9.851674, 4.936952, 0.010568], [7.326209, -0.10142, 0.010568], [7.342481, 2.404058, 0.010568], [2.287836, 2.424045, 0.010568], [2.275986, 4.945088, 0.010568], [1.011396, 1.151319, 1.744479], [8.616992, 1.171027, 1.815255], [8.618643, 3.662441, 1.815255], [3.520868, 3.698556, 1.815255], [6.051698, 1.131611, 1.815255], [2.287667, 2.34322, 3.549598], [2.275986, 4.945088, 3.772865], [4.793484, 2.488598, 3.549598], [7.407034, -0.10159, 3.549598], [7.261656, 2.404228, 3.549598], [8.144241, 2.110032, 12.784675], [2.581862, 3.225805, 12.784675], [9.557649, 4.135192, 12.784675], [6.524449, 0.192605, 12.784675], [1.011396, 1.151319, 13.007942], [2.275986, 4.945088, 10.979556], [4.32593, 3.430202, 11.050332], [6.320052, 1.936674, 11.050332], [8.348638, 0.365964, 11.050332], [7.81358, 3.930795, 11.050332], [6.58921, 0.144246, 9.245645], [1.011396, 1.151319, 9.245645], [8.07948, 2.158392, 9.245645], [2.533503, 3.161043, 9.245645], [9.606008, 4.199954, 9.245645], [8.348638, 0.365964, 7.440958], [2.755221, 1.401616, 7.440958], [2.275986, 4.945088, 7.511733], [4.32593, 3.430202, 7.440958], [6.320052, 1.936674, 7.440958], [2.581862, 3.225805, 5.706615], [9.557649, 4.135192, 5.706615], [6.524449, 0.192605, 5.706615], [1.011396, 1.151319, 5.483348], [8.144241, 2.110032, 5.706615], [2.203297, -0.124952, 14.941692], [7.346026, 4.872399, 14.941692], [4.805165, -0.113271, 14.718425], [4.793484, 2.488598, 14.941692], [4.877854, 4.956769, 14.941692], [3.560283, 1.133261, 16.676035], [6.050047, -1.359803, 16.676035], [3.522518, 6.18997, 16.676035], [6.069755, 3.680498, 16.74681], [6.087813, 6.229386, 16.676035], [4.793315, 2.407773, 0.010568], [4.797029, 4.956939, 0.010568], [2.284122, -0.125122, 0.010568], [7.346196, 4.953224, 0.010568], [4.805165, -0.113271, 0.010568], [6.069755, 3.680498, 1.744479], [6.087813, 6.229386, 1.815255], [3.560283, 1.133261, 1.815255], [6.050047, -1.359803, 1.815255], [3.522518, 6.18997, 1.815255], [7.346026, 4.872399, 3.549598], [4.805165, -0.113271, 3.772865], [9.851844, 5.017777, 3.549598], [4.877854, 4.956769, 3.549598], [2.203297, -0.124952, 3.549598], [3.085882, -0.419147, 12.784675], [7.640221, 5.754985, 12.784675], [4.499289, 1.606012, 12.784675], [3.995269, 5.250964, 12.784675], [6.069755, 3.680498, 13.007942], [4.805165, -0.113271, 10.979556], [6.85511, -1.628158, 11.050332], [3.790872, 6.995033, 11.050332], [5.819459, 5.424323, 11.050332], [2.755221, 1.401616, 11.050332], [4.060031, 5.202605, 9.245645], [6.069755, 3.680498, 9.245645], [3.02112, -0.370788, 9.245645], [7.591862, 5.690223, 9.245645], [4.547648, 1.670774, 9.245645], [5.819459, 5.424323, 7.440958], [7.81358, 3.930795, 7.440958], [4.805165, -0.113271, 7.511733], [6.85511, -1.628158, 7.440958], [3.790872, 6.995033, 7.440958], [7.640221, 5.754985, 5.706615], [4.499289, 1.606012, 5.706615], [3.995269, 5.250964, 5.706615], [6.069755, 3.680498, 5.483348], [3.085882, -0.419147, 5.706615]]}}, {"cell": "Σ5(100) twist boundary with one Pt", "site": "in place of one Cu, with the grains slid, 12 neighbours at 2.63–2.66 Å and the next at 3.53", "energy_from_the_grain_eV": -0.347, "k_mesh": [4, 4, 2], "energy_eV": -669023.0326279107, "stress_GPa": [[1.5259, 0.0, -0.0], [0.0, 1.5259, -0.0], [-0.0, -0.0, 0.0013]], "total_site_moment_bohr_magnetons": 0.0, "start_made_by": "relaxation in the learned potential PET-OMat", "start_angstrom": {"symbols": ["Cu", "Cu", "Cu", "Cu", "Cu", "Cu", "Cu", "Cu", "Cu", "Cu", "Cu", "Cu", "Cu", "Cu", "Cu", "Cu", "Cu", "Cu", "Cu", "Cu", "Cu", "Cu", "Cu", "Cu", "Cu", "Cu", "Cu", "Cu", "Cu", "Cu", "Cu", "Cu", "Cu", "Cu", "Cu", "Cu", "Cu", "Cu", "Cu", "Cu", "Cu", "Cu", "Cu", "Cu", "Cu", "Cu", "Cu", "Cu", "Cu", "Cu", "Cu", "Cu", "Cu", "Pt", "Cu", "Cu", "Cu", "Cu", "Cu", "Cu", "Cu", "Cu", "Cu", "Cu", "Cu", "Cu", "Cu", "Cu", "Cu", "Cu", "Cu", "Cu", "Cu", "Cu", "Cu", "Cu", "Cu", "Cu", "Cu", "Cu", "Cu", "Cu", "Cu", "Cu", "Cu", "Cu", "Cu", "Cu", "Cu", "Cu", "Cu", "Cu", "Cu", "Cu", "Cu", "Cu", "Cu", "Cu", "Cu", "Cu"], "cell": [[7.587539, -2.52918, 0.0], [2.52918, 7.587539, 0.0], [0.0, 0.0, 18.470154]], "positions": [[7.181117, 2.93459, 14.941534], [1.924811, 2.915832, 14.941534], [2.036656, 5.392241, 14.951163], [9.611324, 5.454391, 14.722652], [7.069272, 0.458182, 14.951163], [8.37168, 4.207407, 16.690634], [3.300808, 4.185083, 16.699012], [5.805121, 1.66534, 16.699012], [0.734249, 1.643015, 16.690634], [8.346734, 1.660621, 16.757246], [9.611324, 5.454391, 0.026832], [7.066946, 0.388636, 0.022595], [7.076531, 2.935934, 0.026018], [2.029397, 2.914488, 0.026018], [2.038983, 5.461786, 0.022595], [0.739387, 1.64188, 1.826742], [8.346734, 1.660621, 1.756063], [8.366541, 4.208542, 1.826742], [3.308613, 4.171983, 1.8261], [5.797315, 1.678439, 1.8261], [1.950446, 2.913784, 3.557496], [2.036631, 5.381255, 3.557013], [4.552964, 2.925211, 3.780123], [7.069297, 0.469167, 3.557013], [7.155482, 2.936639, 3.557496], [8.346734, 1.660621, 13.005869], [2.812001, 2.620565, 12.768447], [9.904174, 3.734547, 12.783646], [6.789293, -0.413305, 12.783646], [1.214448, 0.688882, 12.783646], [2.499245, 4.442184, 11.044919], [4.552964, 2.925211, 10.976343], [6.606684, 1.408239, 11.044919], [8.598033, -0.087965, 11.046122], [8.095434, 3.409207, 11.046122], [6.826371, -0.349811, 9.242441], [1.277942, 0.651804, 9.242441], [8.346734, 1.660621, 9.243804], [2.768724, 2.666699, 9.246242], [9.867096, 3.671053, 9.242441], [8.597893, -0.082931, 7.44261], [3.038601, 0.875203, 7.442974], [2.502956, 4.439574, 7.442974], [4.552964, 2.925211, 7.514935], [6.602973, 1.410848, 7.442974], [2.834384, 2.618302, 5.711096], [9.916672, 3.734689, 5.71132], [6.776795, -0.413446, 5.71132], [1.214307, 0.70138, 5.71132], [8.346734, 1.660621, 5.4889], [2.085935, 0.408903, 14.951163], [7.019994, 5.441519, 14.951163], [4.562343, 0.297058, 14.941534], [4.552964, 2.925211, 14.715439], [4.543585, 5.553364, 14.941534], [3.293093, 1.673055, 16.699012], [5.83516, -0.893504, 16.690634], [3.270768, 6.743927, 16.690634], [5.812836, 4.177368, 16.699012], [5.817554, 6.718981, 16.757246], [4.552964, 2.925211, 0.025743], [4.542241, 5.448778, 0.026018], [2.016389, 0.41123, 0.022595], [7.089539, 5.439193, 0.022595], [4.563687, 0.401644, 0.026018], [5.799736, 4.169562, 1.8261], [5.817554, 6.718981, 1.756063], [3.306192, 1.68086, 1.8261], [5.836295, -0.888366, 1.826742], [3.269633, 6.738788, 1.826742], [7.009008, 5.441544, 3.557013], [4.564392, 0.322693, 3.557496], [9.611324, 5.454391, 3.782208], [4.541537, 5.527729, 3.557496], [2.09692, 0.408878, 3.557013], [3.288374, -0.868558, 13.005869], [7.89148, 5.16154, 12.783646], [4.85761, 1.184248, 12.768447], [4.248318, 4.666174, 12.768447], [6.293927, 3.229857, 12.768447], [5.03696, -0.617259, 11.046122], [7.082144, -2.133148, 10.976056], [4.068968, 6.467681, 11.046122], [6.069937, 4.978931, 11.044919], [3.035992, 0.871492, 11.044919], [4.294452, 4.709451, 9.246242], [6.337204, 3.183723, 9.246242], [3.288374, -0.868558, 9.243804], [7.827986, 5.198618, 9.242441], [4.811476, 1.140971, 9.246242], [6.067327, 4.97522, 7.442974], [8.095574, 3.404173, 7.44261], [5.031926, -0.617399, 7.44261], [7.082144, -2.133148, 7.511419], [4.074002, 6.467821, 7.44261], [7.891622, 5.149042, 5.71132], [4.859873, 1.206631, 5.711096], [4.246055, 4.643791, 5.711096], [6.271544, 3.23212, 5.711096], [3.288374, -0.868558, 5.4889]]}, "relaxed_by_dft_angstrom": {"symbols": ["Cu", "Cu", "Cu", "Cu", "Cu", "Cu", "Cu", "Cu", "Cu", "Cu", "Cu", "Cu", "Cu", "Cu", "Cu", "Cu", "Cu", "Cu", "Cu", "Cu", "Cu", "Cu", "Cu", "Cu", "Cu", "Cu", "Cu", "Cu", "Cu", "Cu", "Cu", "Cu", "Cu", "Cu", "Cu", "Cu", "Cu", "Cu", "Cu", "Cu", "Cu", "Cu", "Cu", "Cu", "Cu", "Cu", "Cu", "Cu", "Cu", "Cu", "Cu", "Cu", "Cu", "Pt", "Cu", "Cu", "Cu", "Cu", "Cu", "Cu", "Cu", "Cu", "Cu", "Cu", "Cu", "Cu", "Cu", "Cu", "Cu", "Cu", "Cu", "Cu", "Cu", "Cu", "Cu", "Cu", "Cu", "Cu", "Cu", "Cu", "Cu", "Cu", "Cu", "Cu", "Cu", "Cu", "Cu", "Cu", "Cu", "Cu", "Cu", "Cu", "Cu", "Cu", "Cu", "Cu", "Cu", "Cu", "Cu", "Cu"], "cell": [[7.587539, -2.52918, 0.0], [2.52918, 7.587539, 0.0], [0.0, 0.0, 18.470154]], "positions": [[7.181117, 2.93459, 14.941534], [1.924811, 2.915832, 14.941534], [2.036656, 5.392241, 14.951163], [9.611324, 5.454391, 14.722652], [7.069272, 0.458182, 14.951163], [8.37168, 4.207407, 16.690634], [3.300808, 4.185083, 16.699012], [5.805121, 1.66534, 16.699012], [0.734249, 1.643015, 16.690634], [8.346734, 1.660621, 16.757246], [9.611324, 5.454391, 0.026832], [7.066946, 0.388636, 0.022595], [7.076531, 2.935934, 0.026018], [2.029397, 2.914488, 0.026018], [2.038983, 5.461786, 0.022595], [0.739387, 1.64188, 1.826742], [8.346734, 1.660621, 1.756063], [8.366541, 4.208542, 1.826742], [3.308613, 4.171983, 1.8261], [5.797315, 1.678439, 1.8261], [1.950446, 2.913784, 3.557496], [2.036631, 5.381255, 3.557013], [4.552964, 2.925211, 3.780123], [7.069297, 0.469167, 3.557013], [7.155482, 2.936639, 3.557496], [8.346734, 1.660621, 13.005869], [2.812001, 2.620565, 12.768447], [9.904174, 3.734547, 12.783646], [6.789293, -0.413305, 12.783646], [1.214448, 0.688882, 12.783646], [2.499245, 4.442184, 11.044919], [4.552964, 2.925211, 10.976343], [6.606684, 1.408239, 11.044919], [8.598033, -0.087965, 11.046122], [8.095434, 3.409207, 11.046122], [6.826371, -0.349811, 9.242441], [1.277942, 0.651804, 9.242441], [8.346734, 1.660621, 9.243804], [2.768724, 2.666699, 9.246242], [9.867096, 3.671053, 9.242441], [8.597893, -0.082931, 7.44261], [3.038601, 0.875203, 7.442974], [2.502956, 4.439574, 7.442974], [4.552964, 2.925211, 7.514935], [6.602973, 1.410848, 7.442974], [2.834384, 2.618302, 5.711096], [9.916672, 3.734689, 5.71132], [6.776795, -0.413446, 5.71132], [1.214307, 0.70138, 5.71132], [8.346734, 1.660621, 5.4889], [2.085935, 0.408903, 14.951163], [7.019994, 5.441519, 14.951163], [4.562343, 0.297058, 14.941534], [4.552964, 2.925211, 14.715439], [4.543585, 5.553364, 14.941534], [3.293093, 1.673055, 16.699012], [5.83516, -0.893504, 16.690634], [3.270768, 6.743927, 16.690634], [5.812836, 4.177368, 16.699012], [5.817554, 6.718981, 16.757246], [4.552964, 2.925211, 0.025743], [4.542241, 5.448778, 0.026018], [2.016389, 0.41123, 0.022595], [7.089539, 5.439193, 0.022595], [4.563687, 0.401644, 0.026018], [5.799736, 4.169562, 1.8261], [5.817554, 6.718981, 1.756063], [3.306192, 1.68086, 1.8261], [5.836295, -0.888366, 1.826742], [3.269633, 6.738788, 1.826742], [7.009008, 5.441544, 3.557013], [4.564392, 0.322693, 3.557496], [9.611324, 5.454391, 3.782208], [4.541537, 5.527729, 3.557496], [2.09692, 0.408878, 3.557013], [3.288374, -0.868558, 13.005869], [7.89148, 5.16154, 12.783646], [4.85761, 1.184248, 12.768447], [4.248318, 4.666174, 12.768447], [6.293927, 3.229857, 12.768447], [5.03696, -0.617259, 11.046122], [7.082144, -2.133148, 10.976056], [4.068968, 6.467681, 11.046122], [6.069937, 4.978931, 11.044919], [3.035992, 0.871492, 11.044919], [4.294452, 4.709451, 9.246242], [6.337204, 3.183723, 9.246242], [3.288374, -0.868558, 9.243804], [7.827986, 5.198618, 9.242441], [4.811476, 1.140971, 9.246242], [6.067327, 4.97522, 7.442974], [8.095574, 3.404173, 7.44261], [5.031926, -0.617399, 7.44261], [7.082144, -2.133148, 7.511419], [4.074002, 6.467821, 7.44261], [7.891622, 5.149042, 5.71132], [4.859873, 1.206631, 5.711096], [4.246055, 4.643791, 5.711096], [6.271544, 3.23212, 5.711096], [3.288374, -0.868558, 5.4889]]}}, {"cell": "Σ5(100) twist boundary with one Pt", "site": "in place of one Cu, 0.0 Å from site 3, with like sites only 2.49 Å apart, 12 neighbours at 2.53–2.65 Å and the next at 3.51", "energy_from_the_grain_eV": -0.054, "k_mesh": [4, 4, 2], "energy_eV": -669022.7336732873, "stress_GPa": [[1.3245, -0.0198, 0.0934], [-0.0198, 1.3427, 0.0351], [0.0934, 0.0351, -0.3013]], "total_site_moment_bohr_magnetons": 0.0, "start_made_by": "relaxation in the learned potential PET-OMat", "start_angstrom": {"symbols": ["Cu", "Cu", "Cu", "Cu", "Cu", "Cu", "Cu", "Cu", "Cu", "Cu", "Cu", "Cu", "Cu", "Cu", "Cu", "Cu", "Cu", "Cu", "Cu", "Cu", "Cu", "Cu", "Cu", "Cu", "Cu", "Cu", "Cu", "Cu", "Cu", "Cu", "Cu", "Cu", "Cu", "Cu", "Cu", "Cu", "Cu", "Cu", "Cu", "Cu", "Cu", "Cu", "Cu", "Cu", "Cu", "Cu", "Cu", "Cu", "Cu", "Cu", "Cu", "Cu", "Cu", "Cu", "Cu", "Pt", "Cu", "Cu", "Cu", "Cu", "Cu", "Cu", "Cu", "Cu", "Cu", "Cu", "Cu", "Cu", "Cu", "Cu", "Cu", "Cu", "Cu", "Cu", "Cu", "Cu", "Cu", "Cu", "Cu", "Cu", "Cu", "Cu", "Cu", "Cu", "Cu", "Cu", "Cu", "Cu", "Cu", "Cu", "Cu", "Cu", "Cu", "Cu", "Cu", "Cu", "Cu", "Cu", "Cu", "Cu"], "cell": [[7.587539, -2.52918, 0.0], [2.52918, 7.587539, 0.0], [0.0, 0.0, 18.470154]], "positions": [[7.258595, 2.390806, 14.929461], [2.229223, 2.365237, 14.898586], [2.268751, 4.963381, 14.71021], [9.792037, 5.019065, 14.933067], [7.369124, -0.116115, 14.945116], [8.591809, 3.653457, 16.681573], [3.499185, 3.715747, 16.675459], [6.081599, 1.123177, 16.691749], [0.948342, 1.139332, 16.746853], [8.597196, 1.166607, 16.67918], [9.818107, 4.924669, 0.029639], [7.308818, -0.115546, 0.034378], [7.334238, 2.390655, 0.031545], [2.254965, 2.425067, 0.039855], [2.25442, 4.939981, 0.025055], [0.990771, 1.135189, 1.768908], [8.601444, 1.159355, 1.835814], [8.59845, 3.646757, 1.84177], [3.498329, 3.685574, 1.835092], [6.034825, 1.117291, 1.83708], [2.269142, 2.330212, 3.567823], [2.267479, 4.945448, 3.78928], [4.774184, 2.476332, 3.561823], [7.389017, -0.121796, 3.556827], [7.243316, 2.382463, 3.576137], [8.169613, 2.131572, 12.778376], [2.616078, 3.253546, 12.769659], [9.596043, 4.149059, 12.766846], [6.545422, 0.216944, 12.77627], [1.012088, 1.171563, 12.987292], [2.303647, 4.966346, 10.971786], [4.353634, 3.45864, 11.041496], [6.349303, 1.958144, 11.040426], [8.372003, 0.388426, 11.045948], [7.839745, 3.95106, 11.050663], [6.614571, 0.164041, 9.244469], [1.03634, 1.173792, 9.244567], [8.105504, 2.17912, 9.244276], [2.558043, 3.182045, 9.245278], [9.629851, 4.220174, 9.242873], [8.373043, 0.384955, 7.441997], [2.778125, 1.423562, 7.446029], [2.302434, 4.961046, 7.517185], [4.349631, 3.452128, 7.446736], [6.344108, 1.956546, 7.449834], [2.61128, 3.244079, 5.706675], [9.585147, 4.149477, 5.728148], [6.545115, 0.218541, 5.713743], [1.021116, 1.164456, 5.496153], [8.16762, 2.133082, 5.720319], [2.128998, -0.168981, 14.888787], [7.309292, 4.859422, 14.941043], [4.7976, -0.132904, 14.692663], [4.795405, 2.498688, 14.907466], [4.85042, 4.935125, 14.944765], [3.534991, 1.111487, 16.659746], [6.017403, -1.376215, 16.691229], [3.486726, 6.181285, 16.681396], [6.054647, 3.65929, 16.755299], [6.049738, 6.163189, 16.691262], [4.789579, 2.402843, 0.047096], [4.771632, 4.935354, 0.031053], [2.2377, -0.155912, 0.045505], [7.321259, 4.926025, 0.032267], [4.795422, -0.149311, 0.04837], [6.054373, 3.661261, 1.765268], [6.064081, 6.212845, 1.840112], [3.53759, 1.114797, 1.841517], [6.025306, -1.376862, 1.832848], [3.498503, 6.177987, 1.832707], [7.321913, 4.859614, 3.567153], [4.795349, -0.115965, 3.786648], [9.825137, 5.009702, 3.566684], [4.855563, 4.932754, 3.556534], [2.176245, -0.149797, 3.577606], [3.115109, -0.385762, 12.762891], [7.676136, 5.766213, 12.795433], [4.531083, 1.628122, 12.750862], [4.029596, 5.284108, 12.78056], [6.08436, 3.692976, 13.002208], [4.834227, -0.099156, 10.973392], [6.877073, -1.608969, 11.042001], [3.817973, 7.016086, 11.03865], [5.851896, 5.444157, 11.050332], [2.7772, 1.4263, 11.042243], [4.088507, 5.224799, 9.244868], [6.096359, 3.702337, 9.245822], [3.048474, -0.350871, 9.245675], [7.616682, 5.707918, 9.244748], [4.571919, 1.691697, 9.24645], [5.845608, 5.443954, 7.440917], [7.835059, 3.951058, 7.4445], [4.830277, -0.096747, 7.517392], [6.877889, -1.606905, 7.445355], [3.816746, 7.016662, 7.450119], [7.669289, 5.771169, 5.705692], [4.525637, 1.622301, 5.72589], [4.018534, 5.279382, 5.714415], [6.078168, 3.691535, 5.493895], [3.110364, -0.393256, 5.719302]]}, "relaxed_by_dft_angstrom": {"symbols": ["Cu", "Cu", "Cu", "Cu", "Cu", "Cu", "Cu", "Cu", "Cu", "Cu", "Cu", "Cu", "Cu", "Cu", "Cu", "Cu", "Cu", "Cu", "Cu", "Cu", "Cu", "Cu", "Cu", "Cu", "Cu", "Cu", "Cu", "Cu", "Cu", "Cu", "Cu", "Cu", "Cu", "Cu", "Cu", "Cu", "Cu", "Cu", "Cu", "Cu", "Cu", "Cu", "Cu", "Cu", "Cu", "Cu", "Cu", "Cu", "Cu", "Cu", "Cu", "Cu", "Cu", "Cu", "Cu", "Pt", "Cu", "Cu", "Cu", "Cu", "Cu", "Cu", "Cu", "Cu", "Cu", "Cu", "Cu", "Cu", "Cu", "Cu", "Cu", "Cu", "Cu", "Cu", "Cu", "Cu", "Cu", "Cu", "Cu", "Cu", "Cu", "Cu", "Cu", "Cu", "Cu", "Cu", "Cu", "Cu", "Cu", "Cu", "Cu", "Cu", "Cu", "Cu", "Cu", "Cu", "Cu", "Cu", "Cu", "Cu"], "cell": [[7.587539, -2.52918, 0.0], [2.52918, 7.587539, 0.0], [0.0, 0.0, 18.470154]], "positions": [[7.260892, 2.390781, 14.929171], [2.226795, 2.375488, 14.898116], [2.26783, 4.964339, 14.710048], [9.791257, 5.018551, 14.932515], [7.369087, -0.114103, 14.944787], [8.588058, 3.654302, 16.683571], [3.501554, 3.719575, 16.679111], [6.085843, 1.123712, 16.693581], [0.946091, 1.141418, 16.747715], [8.600725, 1.168235, 16.682866], [9.814744, 4.927647, 0.030572], [7.310346, -0.113239, 0.03482], [7.333583, 2.388336, 0.034641], [2.257582, 2.424256, 0.041019], [2.255036, 4.941512, 0.027824], [0.991101, 1.136179, 1.767068], [8.602604, 1.158341, 1.836358], [8.596914, 3.647095, 1.842116], [3.500467, 3.686815, 1.835089], [6.035005, 1.117561, 1.838052], [2.270186, 2.334093, 3.566741], [2.266504, 4.944665, 3.789715], [4.774729, 2.474442, 3.561722], [7.38803, -0.120599, 3.55784], [7.246108, 2.384092, 3.575369], [8.170878, 2.132968, 12.776235], [2.615714, 3.250314, 12.764675], [9.59852, 4.151097, 12.764526], [6.550231, 0.213739, 12.772586], [1.015215, 1.17261, 12.983698], [2.304661, 4.965926, 10.967527], [4.354225, 3.457519, 11.040774], [6.348637, 1.957792, 11.041654], [8.374998, 0.388384, 11.042465], [7.840685, 3.949161, 11.049127], [6.615053, 0.167378, 9.245499], [1.035768, 1.173169, 9.243462], [8.104592, 2.176724, 9.244689], [2.561158, 3.179808, 9.244417], [9.626398, 4.220672, 9.242508], [8.374107, 0.385959, 7.443433], [2.779221, 1.420345, 7.448698], [2.301772, 4.960473, 7.520621], [4.348272, 3.454195, 7.446457], [6.341577, 1.956141, 7.44999], [2.607172, 3.240018, 5.710057], [9.58474, 4.151635, 5.730099], [6.544568, 0.21745, 5.715234], [1.021286, 1.165038, 5.497548], [8.164579, 2.13439, 5.721619], [2.128, -0.168685, 14.887028], [7.307309, 4.861205, 14.939287], [4.803107, -0.136585, 14.687831], [4.797134, 2.500789, 14.905767], [4.845957, 4.935626, 14.945538], [3.53576, 1.108549, 16.656645], [6.014842, -1.374642, 16.691002], [3.482813, 6.186214, 16.683837], [6.054248, 3.656048, 16.757573], [6.047297, 6.157236, 16.69155], [4.788035, 2.402596, 0.050578], [4.77224, 4.93782, 0.033114], [2.235961, -0.158363, 0.048507], [7.32146, 4.925694, 0.033464], [4.796342, -0.150902, 0.049582], [6.055066, 3.661359, 1.765058], [6.066148, 6.211032, 1.840136], [3.537009, 1.114162, 1.839931], [6.028739, -1.376731, 1.833687], [3.496704, 6.179843, 1.835087], [7.324447, 4.86258, 3.568121], [4.794554, -0.116445, 3.787255], [9.828699, 5.008182, 3.567755], [4.855311, 4.934495, 3.556059], [2.182798, -0.146128, 3.57532], [3.113178, -0.386959, 12.761884], [7.676162, 5.76396, 12.790256], [4.532843, 1.625005, 12.751927], [4.030105, 5.282003, 12.778593], [6.084298, 3.692946, 12.999948], [4.833481, -0.099436, 10.969979], [6.877224, -1.607731, 11.037485], [3.816618, 7.016285, 11.037322], [5.853299, 5.443427, 11.04929], [2.78023, 1.422817, 11.038774], [4.089381, 5.226087, 9.246352], [6.096273, 3.701754, 9.246008], [3.046732, -0.354653, 9.245084], [7.617572, 5.706639, 9.243173], [4.571623, 1.692286, 9.245813], [5.84469, 5.443532, 7.440839], [7.835076, 3.948979, 7.444985], [4.829042, -0.09695, 7.52015], [6.876131, -1.603705, 7.446531], [3.812908, 7.014829, 7.451561], [7.665241, 5.76947, 5.708855], [4.524926, 1.622953, 5.726581], [4.016529, 5.276354, 5.714243], [6.07785, 3.691806, 5.493404], [3.105423, -0.393531, 5.721182]]}}, {"cell": "Σ5(100) twist boundary with one Pt", "site": "in place of one Cu, 0.0 Å from site 4, 12 neighbours at 2.56–2.59 Å and the next at 3.49", "energy_from_the_grain_eV": 0.017, "k_mesh": [4, 4, 2], "energy_eV": -669022.6591860418, "stress_GPa": [[1.3421, 0.0, -0.0], [0.0, 1.3421, -0.0], [-0.0, -0.0, -0.4037]], "total_site_moment_bohr_magnetons": 0.0, "start_made_by": "relaxation in the learned potential PET-OMat", "start_angstrom": {"symbols": ["Cu", "Cu", "Cu", "Cu", "Cu", "Cu", "Cu", "Cu", "Cu", "Cu", "Cu", "Cu", "Cu", "Cu", "Cu", "Cu", "Cu", "Cu", "Cu", "Cu", "Cu", "Cu", "Cu", "Cu", "Cu", "Cu", "Cu", "Cu", "Cu", "Cu", "Cu", "Cu", "Cu", "Cu", "Cu", "Cu", "Cu", "Cu", "Cu", "Cu", "Cu", "Cu", "Cu", "Cu", "Cu", "Cu", "Cu", "Cu", "Cu", "Cu", "Cu", "Cu", "Cu", "Cu", "Cu", "Cu", "Cu", "Cu", "Cu", "Cu", "Cu", "Cu", "Cu", "Cu", "Cu", "Cu", "Cu", "Cu", "Cu", "Cu", "Cu", "Cu", "Cu", "Cu", "Cu", "Cu", "Cu", "Cu", "Cu", "Cu", "Cu", "Cu", "Cu", "Cu", "Cu", "Cu", "Cu", "Cu", "Cu", "Cu", "Cu", "Cu", "Pt", "Cu", "Cu", "Cu", "Cu", "Cu", "Cu", "Cu"], "cell": [[7.587539, -2.52918, 0.0], [2.52918, 7.587539, 0.0], [0.0, 0.0, 18.470154]], "positions": [[7.260187, 2.407809, 14.953753], [2.288272, 2.344502, 14.953753], [2.276703, 4.948557, 14.734016], [9.852673, 5.023432, 14.953753], [7.408289, -0.096942, 14.951113], [8.618436, 3.665386, 16.680623], [3.522509, 3.702549, 16.680623], [6.051418, 1.134703, 16.681035], [1.012113, 1.154788, 16.752748], [8.618233, 1.173572, 16.680623], [9.850066, 4.939511, 0.00919], [7.32734, -0.09835, 0.00971], [7.344108, 2.405201, 0.00919], [2.290879, 2.428424, 0.00919], [2.276703, 4.948557, 0.006245], [1.012113, 1.154788, 1.734026], [8.625409, 1.172552, 1.808372], [8.617416, 3.65821, 1.808372], [3.523529, 3.709724, 1.808372], [6.05762, 1.132889, 1.806939], [2.307303, 2.351237, 3.548151], [2.276703, 4.948557, 3.766707], [4.808728, 2.506443, 3.52444], [7.422127, -0.112648, 3.52444], [7.266921, 2.388778, 3.548151], [8.146575, 2.116405, 12.80429], [2.579675, 3.230891, 12.80429], [9.56127, 4.137044, 12.80429], [6.524028, 0.200863, 12.799977], [1.012113, 1.154788, 13.027828], [2.276703, 4.948557, 11.001008], [4.320249, 3.434863, 11.073148], [6.321256, 1.94999, 11.07753], [8.350547, 0.375831, 11.073148], [7.820696, 3.933072, 11.073148], [6.619737, 0.161197, 9.293667], [1.012113, 1.154788, 9.262862], [8.082804, 2.178833, 9.263162], [2.517247, 3.16712, 9.263162], [9.623697, 4.200815, 9.263162], [8.33813, 0.389151, 7.448343], [2.713286, 1.41426, 7.437934], [2.276703, 4.948557, 7.527792], [4.306929, 3.422446, 7.448343], [6.329945, 1.982794, 7.437934], [2.538999, 3.23521, 5.712069], [9.601946, 4.132724, 5.712069], [6.545113, 0.249294, 5.656639], [1.012113, 1.154788, 5.471896], [8.150895, 2.157081, 5.712069], [2.203476, -0.122662, 14.951113], [7.347922, 4.87533, 14.951113], [4.805882, -0.109802, 14.729111], [4.793023, 2.492604, 14.951113], [4.880758, 4.960126, 14.953753], [3.561377, 1.135734, 16.681035], [6.050388, -1.355338, 16.681035], [3.522711, 6.194363, 16.680623], [6.070472, 3.683967, 16.752748], [6.089527, 6.233232, 16.681035], [4.79443, 2.411655, 0.00971], [4.796837, 4.962734, 0.00919], [2.284425, -0.121254, 0.00971], [7.346515, 4.95628, 0.00971], [4.805882, -0.109802, 0.010331], [6.070472, 3.683967, 1.734026], [6.083324, 6.235046, 1.806939], [3.563191, 1.141936, 1.806939], [6.048573, -1.36154, 1.806939], [3.515536, 6.195383, 1.808372], [7.332216, 4.861492, 3.52444], [4.805882, -0.109802, 3.739031], [9.833642, 5.016698, 3.548151], [4.874024, 4.979157, 3.548151], [2.189638, -0.106956, 3.52444], [3.087737, -0.420467, 12.799977], [7.645727, 5.759592, 12.799977], [4.495217, 1.608343, 12.799977], [3.994369, 5.25153, 12.80429], [6.070472, 3.683967, 13.027828], [4.805882, -0.109802, 11.001879], [6.865675, -1.625176, 11.07753], [3.790397, 6.992104, 11.073148], [5.819689, 5.417944, 11.07753], [2.74609, 1.405571, 11.07753], [4.058141, 5.189102, 9.263162], [6.070472, 3.683967, 9.262862], [2.992028, -0.380801, 9.293667], [7.606062, 5.663882, 9.293667], [4.534883, 1.704053, 9.293667], [5.811, 5.385141, 7.437934], [7.834016, 3.945489, 7.448343], [4.805882, -0.109802, 7.512751], [6.898478, -1.633865, 7.437934], [3.802814, 6.978783, 7.448343], [7.694159, 5.738506, 5.656639], [4.446786, 1.629429, 5.656639], [3.99005, 5.210853, 5.712069], [6.070472, 3.683967, 5.471896], [3.066651, -0.468898, 5.656639]]}, "relaxed_by_dft_angstrom": {"symbols": ["Cu", "Cu", "Cu", "Cu", "Cu", "Cu", "Cu", "Cu", "Cu", "Cu", "Cu", "Cu", "Cu", "Cu", "Cu", "Cu", "Cu", "Cu", "Cu", "Cu", "Cu", "Cu", "Cu", "Cu", "Cu", "Cu", "Cu", "Cu", "Cu", "Cu", "Cu", "Cu", "Cu", "Cu", "Cu", "Cu", "Cu", "Cu", "Cu", "Cu", "Cu", "Cu", "Cu", "Cu", "Cu", "Cu", "Cu", "Cu", "Cu", "Cu", "Cu", "Cu", "Cu", "Cu", "Cu", "Cu", "Cu", "Cu", "Cu", "Cu", "Cu", "Cu", "Cu", "Cu", "Cu", "Cu", "Cu", "Cu", "Cu", "Cu", "Cu", "Cu", "Cu", "Cu", "Cu", "Cu", "Cu", "Cu", "Cu", "Cu", "Cu", "Cu", "Cu", "Cu", "Cu", "Cu", "Cu", "Cu", "Cu", "Cu", "Cu", "Cu", "Pt", "Cu", "Cu", "Cu", "Cu", "Cu", "Cu", "Cu"], "cell": [[7.587539, -2.52918, 0.0], [2.52918, 7.587539, 0.0], [0.0, 0.0, 18.470154]], "positions": [[7.260187, 2.407809, 14.953753], [2.288272, 2.344502, 14.953753], [2.276703, 4.948557, 14.734016], [9.852673, 5.023432, 14.953753], [7.408289, -0.096942, 14.951113], [8.618436, 3.665386, 16.680623], [3.522509, 3.702549, 16.680623], [6.051418, 1.134703, 16.681035], [1.012113, 1.154788, 16.752748], [8.618233, 1.173572, 16.680623], [9.850066, 4.939511, 0.00919], [7.32734, -0.09835, 0.00971], [7.344108, 2.405201, 0.00919], [2.290879, 2.428424, 0.00919], [2.276703, 4.948557, 0.006245], [1.012113, 1.154788, 1.734026], [8.625409, 1.172552, 1.808372], [8.617416, 3.65821, 1.808372], [3.523529, 3.709724, 1.808372], [6.05762, 1.132889, 1.806939], [2.307303, 2.351237, 3.548151], [2.276703, 4.948557, 3.766707], [4.808728, 2.506443, 3.52444], [7.422127, -0.112648, 3.52444], [7.266921, 2.388778, 3.548151], [8.146575, 2.116405, 12.80429], [2.579675, 3.230891, 12.80429], [9.56127, 4.137044, 12.80429], [6.524028, 0.200863, 12.799977], [1.012113, 1.154788, 13.027828], [2.276703, 4.948557, 11.001008], [4.320249, 3.434863, 11.073148], [6.321256, 1.94999, 11.07753], [8.350547, 0.375831, 11.073148], [7.820696, 3.933072, 11.073148], [6.619737, 0.161197, 9.293667], [1.012113, 1.154788, 9.262862], [8.082804, 2.178833, 9.263162], [2.517247, 3.16712, 9.263162], [9.623697, 4.200815, 9.263162], [8.33813, 0.389151, 7.448343], [2.713286, 1.41426, 7.437934], [2.276703, 4.948557, 7.527792], [4.306929, 3.422446, 7.448343], [6.329945, 1.982794, 7.437934], [2.538999, 3.23521, 5.712069], [9.601946, 4.132724, 5.712069], [6.545113, 0.249294, 5.656639], [1.012113, 1.154788, 5.471896], [8.150895, 2.157081, 5.712069], [2.203476, -0.122662, 14.951113], [7.347922, 4.87533, 14.951113], [4.805882, -0.109802, 14.729111], [4.793023, 2.492604, 14.951113], [4.880758, 4.960126, 14.953753], [3.561377, 1.135734, 16.681035], [6.050388, -1.355338, 16.681035], [3.522711, 6.194363, 16.680623], [6.070472, 3.683967, 16.752748], [6.089527, 6.233232, 16.681035], [4.79443, 2.411655, 0.00971], [4.796837, 4.962734, 0.00919], [2.284425, -0.121254, 0.00971], [7.346515, 4.95628, 0.00971], [4.805882, -0.109802, 0.010331], [6.070472, 3.683967, 1.734026], [6.083324, 6.235046, 1.806939], [3.563191, 1.141936, 1.806939], [6.048573, -1.36154, 1.806939], [3.515536, 6.195383, 1.808372], [7.332216, 4.861492, 3.52444], [4.805882, -0.109802, 3.739031], [9.833642, 5.016698, 3.548151], [4.874024, 4.979157, 3.548151], [2.189638, -0.106956, 3.52444], [3.087737, -0.420467, 12.799977], [7.645727, 5.759592, 12.799977], [4.495217, 1.608343, 12.799977], [3.994369, 5.25153, 12.80429], [6.070472, 3.683967, 13.027828], [4.805882, -0.109802, 11.001879], [6.865675, -1.625176, 11.07753], [3.790397, 6.992104, 11.073148], [5.819689, 5.417944, 11.07753], [2.74609, 1.405571, 11.07753], [4.058141, 5.189102, 9.263162], [6.070472, 3.683967, 9.262862], [2.992028, -0.380801, 9.293667], [7.606062, 5.663882, 9.293667], [4.534883, 1.704053, 9.293667], [5.811, 5.385141, 7.437934], [7.834016, 3.945489, 7.448343], [4.805882, -0.109802, 7.512751], [6.898478, -1.633865, 7.437934], [3.802814, 6.978783, 7.448343], [7.694159, 5.738506, 5.656639], [4.446786, 1.629429, 5.656639], [3.99005, 5.210853, 5.712069], [6.070472, 3.683967, 5.471896], [3.066651, -0.468898, 5.656639]]}}], "run_times": ["r²SCAN equation of state in the DFT code (1 atoms): 16 s on 16 vCPUs (Intel Xeon).", "vibrations with the learned potential PET-OMat (108 atoms): 66 s on 16 vCPUs (Intel Xeon).", "search for sites, and vibrations, with the learned potential PET-OMat, 4 runs (88 to 108 atoms): 95 to 215 s each on 16 vCPUs (AMD EPYC, Intel Xeon).", "r²SCAN relaxation, 14 runs (88 to 108 atoms): 35 to 1,206 s each on 16 vCPUs (AMD EPYC, Intel Xeon).", "search for the boundary's structure with the learned potential PET-OMat, 3 runs (88 to 100 atoms): 44 to 54 s each on 16 vCPUs (Intel Xeon)."]}